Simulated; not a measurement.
{"material": "Hf in Au at 850 K", "family": "solutes at the grain boundaries of liners, plugs and other chip metals", "design": {"metal": "Au", "solute": "Hf", "kelvin": 850}, "subject": "A solute's segregation to high-angle grain boundaries of a metal", "method": "The DFT code: r²SCAN with PAW at 420 eV and Gaussian smearing of 0.2 eV, extrapolated to none, with spin where the host is Co, and a starting spin on solutes that may keep one. One solute lies in a crystal of 96 to 128 atoms, or at one of three high-angle boundaries in a periodic bicrystal of 80 to 112. The learned potential PET-OMat (or PET-MAD, for Ti, and for O and F in Co, Mo and W) picks up to four sites at each, and DFT relaxes them. The boundaries' widths, the harmonic vibrations and the thermal expansion come from such a potential. White and Coghlan's isotherm combines the sites. Each energy is corrected, from DFT's stress, for the strain that the cell would release if the grain could swell or the boundary widen. The boundary's stiffness is the potential's.", "check_against_measurements": {"summary": "No usable free energy of one solute was found measured in any of these metals, so the checks are on others. On fourteen pairs in Cu, Ni, Al, Pt and Nb, the change between two solutes was 0.28 eV off, against 0.46 for predicting no change, and on ten in Fe it was 0.55 against 0.35, mostly since P and S were 1.1 and 0.7 eV too strong, with nearly every large change in the right direction. The measured values were about 0.6 of ours, so the error grows with the strength. Four pairs in hcp metals were checked, which is too few for a verdict. Ca and Y in Mg (−0.37 and −0.25 eV) were near the −0.32 and −0.27 that we derived from single boundaries' profiles (Mouhib 2024, whose own value from the peak is about −0.16, and Robson 2016). Co and Cr in Zr were too strong by 1.2 and 0.5 eV, against tracer diffusion's −0.07 and 0 (Corvalán Moya 2007), and the cause is unchecked. In an as-grown Ru film, which needn't be at equilibrium, one impurity that segregates in our calculation wasn't enriched at the boundaries (Wang and co-workers). Nothing checks the deepest site or the added volume, and the clean boundaries' energies, which the reports print, failed a check against hot metals, by threefold in W and Mo.", "properties": {"free energy of segregation to the boundaries": {"bar": "unchecked", "least_change_taken_as_resolved": "0.7 eV"}}, "failed": {"a clean boundary's energy": "an error in a change of 0.60 in the logarithm, against a bar of 0.30 and 0.50 for predicting no change"}}, "limits": "Three ordered boundaries stand for a polycrystal's. The sites fill independently, so solutes neither attract nor repel one another, beyond their own images 5 to 10 Å away. Whether the solute would dissolve or precipitate isn't tested. A site is set aside if the boundary rebuilds around it and stays so without the solute. In the small cell one grain can slide about 1 Å towards a solute. Such sites are kept, and their number is rough. A solute with no preference comes out near −0.05 eV, since the sites that are counted can make several monolayers. The boundaries in Ti, hcp Co and Au include twins or other boundaries of low energy, since some that are more general rebuild in the potential. r²SCAN in the DFT code gives hcp Co a fault of −75 mJ/m², against a measured 27 (Korner 1983), and magnetises Pd, which is held nonmagnetic here. The causes are unchecked. A solute with spin starts from one state in each cell, and no lower one is sought. In test cells of non-magnetic metals, of which only Cu's had a grain boundary, other starts lowered none by more than 0.13 eV, except Co in Au (0.7 eV). At the twist boundaries of Ti and hcp Co, the k-mesh lacks some of the cell's symmetry along its long axis, which the DFT code may warn of. The effect wasn't measured.", "values": [{"property": "volume that one dissolved atom adds", "value": 2.738, "unit": "Å³"}, {"property": "free energy of segregation to the boundaries", "value": -0.206, "unit": "eV"}, {"property": "segregation energy at the deepest site that was calculated", "value": -0.239, "unit": "eV"}], "free_energy_of_segregation_eV_by_kelvin": {"400": -0.191, "500": -0.188, "600": -0.19, "700": -0.195, "800": -0.202, "900": -0.211}, "report": "Au is fcc here, with a = 4.124 Å and a bulk modulus of 153 GPa.\nIn the grain, Hf (in place of one Au, 12 neighbours at 2.89 Å and the next at 4.16) changes the volume by +2.74 Å³, or +16% of one Au atom's. The learned potential PET-OMat relaxed that cell, and r²SCAN's forces on it were too small to ask for a further step.\nThe energy to move one Hf from the grain to each site, without vibrations, so that a negative one attracts it. The learned potential PET-OMat picked and first relaxed these sites, and r²SCAN in the DFT code relaxed them further wherever its forces asked for that. A site's number names a place in that clean boundary, and is the same for every solute in this metal. Its count can take in other sites that are nearly alike.\n  Σ9(221) tilt, clean 0.28 J/m² at 0 K:\n    -0.02 eV, counted as 3.9 sites/nm² (in place of one Au, 0.1 Å from site 10, with like sites only 2.92 Å apart, 12 neighbours at 2.83–2.93 Å and the next at 4.09)\n    +0.03 eV, counted as 3.9 sites/nm² (in place of one Au, 0.0 Å from site 8, with like sites only 2.91 Å apart, 12 neighbours at 2.88–2.99 Å and the next at 4.03)\n    +0.04 eV, counted as 7.8 sites/nm² (in place of one Au, 0.0 Å from site 7, with like sites only 2.92 Å apart, 12 neighbours at 2.86–2.93 Å and the next at 4.06)\n  Σ11(113) tilt, clean 0.12 J/m² at 0 K:\n    -0.11 eV, counted as 14.2 sites/nm² (in place of one Au, 0.0 Å from site 2, with like sites only 2.92 Å apart, 12 neighbours at 2.85–2.95 Å and the next at 4.12)\n    -0.03 eV, counted as 7.1 sites/nm² (in place of one Au, 0.0 Å from site 3, with like sites only 2.92 Å apart, 12 neighbours at 2.89–2.97 Å and the next at 4.14)\n    -0.03 eV, counted as 7.1 sites/nm² (in place of one Au, 0.0 Å from site 4, with like sites only 2.86 Å apart, 12 neighbours at 2.87–2.93 Å and the next at 4.08)\n  Σ5(100) twist, clean 0.32 J/m² at 0 K:\n    -0.24 eV, counted as 18.8 sites/nm² (in place of one Au, 0.1 Å from site 3, 12 neighbours at 2.84–3.00 Å and the next at 4.07)\n    -0.04 eV, counted as 4.7 sites/nm² (in place of one Au, 0.1 Å from site 5, 12 neighbours at 2.86–2.93 Å and the next at 4.12)\n    -0.04 eV, counted as 4.7 sites/nm² (in place of one Au, 0.1 Å from site 2, 12 neighbours at 2.96–3.03 Å and the next at 4.11)\nTo the three boundaries together, at 850 K and a quarter of a monolayer, the free energy of segregation is -0.21 eV. It would be -0.19 without the vibrations and thermal expansion, which are the learned potential's, on the structures that it relaxed.", "cells": [{"cell": "clean grain", "dft_version": "0.2.0", "k_mesh": [6, 6, 6], "energy_eV": -1421658.4147126144, "stress_GPa": [[-0.0061, 0.0, 0.0], [0.0, -0.0061, 0.0], [0.0, 0.0, -0.0061]], "total_site_moment_bohr_magnetons": 0.0, "start_made_by": "the ideal lattice", "start_angstrom": {"symbols": ["Au", "Au", "Au", "Au", "Au", "Au", "Au", "Au", "Au", "Au", "Au", "Au", "Au", "Au", "Au", "Au", "Au", "Au", "Au", "Au", "Au", "Au", "Au", "Au", "Au", "Au", "Au", "Au", "Au", "Au", "Au", "Au", "Au", "Au", "Au", "Au", "Au", "Au", "Au", "Au", "Au", "Au", "Au", "Au", "Au", "Au", "Au", "Au", "Au", "Au", "Au", "Au", "Au", "Au", "Au", "Au", "Au", "Au", "Au", "Au", "Au", "Au", "Au", "Au", "Au", "Au", "Au", "Au", "Au", "Au", "Au", "Au", "Au", "Au", "Au", "Au", "Au", "Au", "Au", "Au", "Au", "Au", "Au", "Au", "Au", "Au", "Au", "Au", "Au", "Au", "Au", "Au", "Au", "Au", "Au", "Au", "Au", "Au", "Au", "Au", "Au", "Au", "Au", "Au", "Au", "Au", "Au", "Au"], "cell": [[12.3729, 0.0, 0.0], [0.0, 12.3729, 0.0], [0.0, 0.0, 12.3729]], "positions": [[0.0, 0.0, 0.0], [0.0, 2.06215, 2.06215], [2.06215, 0.0, 2.06215], [2.06215, 2.06215, 0.0], [0.0, 0.0, 4.1243], [0.0, 2.06215, 6.18645], [2.06215, 0.0, 6.18645], [2.06215, 2.06215, 4.1243], [0.0, 0.0, 8.2486], [0.0, 2.06215, 10.31075], [2.06215, 0.0, 10.31075], [2.06215, 2.06215, 8.2486], [0.0, 4.1243, 0.0], [0.0, 6.18645, 2.06215], [2.06215, 4.1243, 2.06215], [2.06215, 6.18645, 0.0], [0.0, 4.1243, 4.1243], [0.0, 6.18645, 6.18645], [2.06215, 4.1243, 6.18645], [2.06215, 6.18645, 4.1243], [0.0, 4.1243, 8.2486], [0.0, 6.18645, 10.31075], [2.06215, 4.1243, 10.31075], [2.06215, 6.18645, 8.2486], [0.0, 8.2486, 0.0], [0.0, 10.31075, 2.06215], [2.06215, 8.2486, 2.06215], [2.06215, 10.31075, 0.0], [0.0, 8.2486, 4.1243], [0.0, 10.31075, 6.18645], [2.06215, 8.2486, 6.18645], [2.06215, 10.31075, 4.1243], [0.0, 8.2486, 8.2486], [0.0, 10.31075, 10.31075], [2.06215, 8.2486, 10.31075], [2.06215, 10.31075, 8.2486], [4.1243, 0.0, 0.0], [4.1243, 2.06215, 2.06215], [6.18645, 0.0, 2.06215], [6.18645, 2.06215, 0.0], [4.1243, 0.0, 4.1243], [4.1243, 2.06215, 6.18645], [6.18645, 0.0, 6.18645], [6.18645, 2.06215, 4.1243], [4.1243, 0.0, 8.2486], [4.1243, 2.06215, 10.31075], [6.18645, 0.0, 10.31075], [6.18645, 2.06215, 8.2486], [4.1243, 4.1243, 0.0], [4.1243, 6.18645, 2.06215], [6.18645, 4.1243, 2.06215], [6.18645, 6.18645, 0.0], [4.1243, 4.1243, 4.1243], [4.1243, 6.18645, 6.18645], [6.18645, 4.1243, 6.18645], [6.18645, 6.18645, 4.1243], [4.1243, 4.1243, 8.2486], [4.1243, 6.18645, 10.31075], [6.18645, 4.1243, 10.31075], [6.18645, 6.18645, 8.2486], [4.1243, 8.2486, 0.0], [4.1243, 10.31075, 2.06215], [6.18645, 8.2486, 2.06215], [6.18645, 10.31075, 0.0], [4.1243, 8.2486, 4.1243], [4.1243, 10.31075, 6.18645], [6.18645, 8.2486, 6.18645], [6.18645, 10.31075, 4.1243], [4.1243, 8.2486, 8.2486], [4.1243, 10.31075, 10.31075], [6.18645, 8.2486, 10.31075], [6.18645, 10.31075, 8.2486], [8.2486, 0.0, 0.0], [8.2486, 2.06215, 2.06215], [10.31075, 0.0, 2.06215], [10.31075, 2.06215, 0.0], [8.2486, 0.0, 4.1243], [8.2486, 2.06215, 6.18645], [10.31075, 0.0, 6.18645], [10.31075, 2.06215, 4.1243], [8.2486, 0.0, 8.2486], [8.2486, 2.06215, 10.31075], [10.31075, 0.0, 10.31075], [10.31075, 2.06215, 8.2486], [8.2486, 4.1243, 0.0], [8.2486, 6.18645, 2.06215], [10.31075, 4.1243, 2.06215], [10.31075, 6.18645, 0.0], [8.2486, 4.1243, 4.1243], [8.2486, 6.18645, 6.18645], [10.31075, 4.1243, 6.18645], [10.31075, 6.18645, 4.1243], [8.2486, 4.1243, 8.2486], [8.2486, 6.18645, 10.31075], [10.31075, 4.1243, 10.31075], [10.31075, 6.18645, 8.2486], [8.2486, 8.2486, 0.0], [8.2486, 10.31075, 2.06215], [10.31075, 8.2486, 2.06215], [10.31075, 10.31075, 0.0], [8.2486, 8.2486, 4.1243], [8.2486, 10.31075, 6.18645], [10.31075, 8.2486, 6.18645], [10.31075, 10.31075, 4.1243], [8.2486, 8.2486, 8.2486], [8.2486, 10.31075, 10.31075], [10.31075, 8.2486, 10.31075], [10.31075, 10.31075, 8.2486]]}, "relaxed_by_dft_angstrom": {"symbols": ["Au", "Au", "Au", "Au", "Au", "Au", "Au", "Au", "Au", "Au", "Au", "Au", "Au", "Au", "Au", "Au", "Au", "Au", "Au", "Au", "Au", "Au", "Au", "Au", "Au", "Au", "Au", "Au", "Au", "Au", "Au", "Au", "Au", "Au", "Au", "Au", "Au", "Au", "Au", "Au", "Au", "Au", "Au", "Au", "Au", "Au", "Au", "Au", "Au", "Au", "Au", "Au", "Au", "Au", "Au", "Au", "Au", "Au", "Au", "Au", "Au", "Au", "Au", "Au", "Au", "Au", "Au", "Au", "Au", "Au", "Au", "Au", "Au", "Au", "Au", "Au", "Au", "Au", "Au", "Au", "Au", "Au", "Au", "Au", "Au", "Au", "Au", "Au", "Au", "Au", "Au", "Au", "Au", "Au", "Au", "Au", "Au", "Au", "Au", "Au", "Au", "Au", "Au", "Au", "Au", "Au", "Au", "Au"], "cell": [[12.3729, 0.0, 0.0], [0.0, 12.3729, 0.0], [0.0, 0.0, 12.3729]], "positions": [[0.0, 0.0, 0.0], [0.0, 2.06215, 2.06215], [2.06215, 0.0, 2.06215], [2.06215, 2.06215, 0.0], [0.0, 0.0, 4.1243], [0.0, 2.06215, 6.18645], [2.06215, 0.0, 6.18645], [2.06215, 2.06215, 4.1243], [0.0, 0.0, 8.2486], [0.0, 2.06215, 10.31075], [2.06215, 0.0, 10.31075], [2.06215, 2.06215, 8.2486], [0.0, 4.1243, 0.0], [0.0, 6.18645, 2.06215], [2.06215, 4.1243, 2.06215], [2.06215, 6.18645, 0.0], [0.0, 4.1243, 4.1243], [0.0, 6.18645, 6.18645], [2.06215, 4.1243, 6.18645], [2.06215, 6.18645, 4.1243], [0.0, 4.1243, 8.2486], [0.0, 6.18645, 10.31075], [2.06215, 4.1243, 10.31075], [2.06215, 6.18645, 8.2486], [0.0, 8.2486, 0.0], [0.0, 10.31075, 2.06215], [2.06215, 8.2486, 2.06215], [2.06215, 10.31075, 0.0], [0.0, 8.2486, 4.1243], [0.0, 10.31075, 6.18645], [2.06215, 8.2486, 6.18645], [2.06215, 10.31075, 4.1243], [0.0, 8.2486, 8.2486], [0.0, 10.31075, 10.31075], [2.06215, 8.2486, 10.31075], [2.06215, 10.31075, 8.2486], [4.1243, 0.0, 0.0], [4.1243, 2.06215, 2.06215], [6.18645, 0.0, 2.06215], [6.18645, 2.06215, 0.0], [4.1243, 0.0, 4.1243], [4.1243, 2.06215, 6.18645], [6.18645, 0.0, 6.18645], [6.18645, 2.06215, 4.1243], [4.1243, 0.0, 8.2486], [4.1243, 2.06215, 10.31075], [6.18645, 0.0, 10.31075], [6.18645, 2.06215, 8.2486], [4.1243, 4.1243, 0.0], [4.1243, 6.18645, 2.06215], [6.18645, 4.1243, 2.06215], [6.18645, 6.18645, 0.0], [4.1243, 4.1243, 4.1243], [4.1243, 6.18645, 6.18645], [6.18645, 4.1243, 6.18645], [6.18645, 6.18645, 4.1243], [4.1243, 4.1243, 8.2486], [4.1243, 6.18645, 10.31075], [6.18645, 4.1243, 10.31075], [6.18645, 6.18645, 8.2486], [4.1243, 8.2486, 0.0], [4.1243, 10.31075, 2.06215], [6.18645, 8.2486, 2.06215], [6.18645, 10.31075, 0.0], [4.1243, 8.2486, 4.1243], [4.1243, 10.31075, 6.18645], [6.18645, 8.2486, 6.18645], [6.18645, 10.31075, 4.1243], [4.1243, 8.2486, 8.2486], [4.1243, 10.31075, 10.31075], [6.18645, 8.2486, 10.31075], [6.18645, 10.31075, 8.2486], [8.2486, 0.0, 0.0], [8.2486, 2.06215, 2.06215], [10.31075, 0.0, 2.06215], [10.31075, 2.06215, 0.0], [8.2486, 0.0, 4.1243], [8.2486, 2.06215, 6.18645], [10.31075, 0.0, 6.18645], [10.31075, 2.06215, 4.1243], [8.2486, 0.0, 8.2486], [8.2486, 2.06215, 10.31075], [10.31075, 0.0, 10.31075], [10.31075, 2.06215, 8.2486], [8.2486, 4.1243, 0.0], [8.2486, 6.18645, 2.06215], [10.31075, 4.1243, 2.06215], [10.31075, 6.18645, 0.0], [8.2486, 4.1243, 4.1243], [8.2486, 6.18645, 6.18645], [10.31075, 4.1243, 6.18645], [10.31075, 6.18645, 4.1243], [8.2486, 4.1243, 8.2486], [8.2486, 6.18645, 10.31075], [10.31075, 4.1243, 10.31075], [10.31075, 6.18645, 8.2486], [8.2486, 8.2486, 0.0], [8.2486, 10.31075, 2.06215], [10.31075, 8.2486, 2.06215], [10.31075, 10.31075, 0.0], [8.2486, 8.2486, 4.1243], [8.2486, 10.31075, 6.18645], [10.31075, 8.2486, 6.18645], [10.31075, 10.31075, 4.1243], [8.2486, 8.2486, 8.2486], [8.2486, 10.31075, 10.31075], [10.31075, 8.2486, 10.31075], [10.31075, 10.31075, 8.2486]]}}, {"cell": "grain with one Hf", "site": "in place of one Au, 12 neighbours at 2.89 Å and the next at 4.16", "energy_from_the_grain_eV": 0.0, "k_mesh": [6, 6, 6], "energy_eV": -1424229.6628979198, "stress_GPa": [[-0.227, -0.0, -0.0], [-0.0, -0.227, -0.0], [-0.0, -0.0, -0.227]], "total_site_moment_bohr_magnetons": 0.0, "start_made_by": "relaxation in the learned potential PET-OMat", "start_angstrom": {"symbols": ["Hf", "Au", "Au", "Au", "Au", "Au", "Au", "Au", "Au", "Au", "Au", "Au", "Au", "Au", "Au", "Au", "Au", "Au", "Au", "Au", "Au", "Au", "Au", "Au", "Au", "Au", "Au", "Au", "Au", "Au", "Au", "Au", "Au", "Au", "Au", "Au", "Au", "Au", "Au", "Au", "Au", "Au", "Au", "Au", "Au", "Au", "Au", "Au", "Au", "Au", "Au", "Au", "Au", "Au", "Au", "Au", "Au", "Au", "Au", "Au", "Au", "Au", "Au", "Au", "Au", "Au", "Au", "Au", "Au", "Au", "Au", "Au", "Au", "Au", "Au", "Au", "Au", "Au", "Au", "Au", "Au", "Au", "Au", "Au", "Au", "Au", "Au", "Au", "Au", "Au", "Au", "Au", "Au", "Au", "Au", "Au", "Au", "Au", "Au", "Au", "Au", "Au", "Au", "Au", "Au", "Au", "Au", "Au"], "cell": [[12.3729, 0.0, 0.0], [0.0, 12.3729, 0.0], [0.0, 0.0, 12.3729]], "positions": [[0.001142, 0.002503, 0.005775], [0.001142, 2.04522, 2.048492], [2.043859, 0.002503, 2.048492], [2.043859, 2.04522, 0.005775], [0.001142, 0.002503, 4.162299], [0.001142, 2.075138, 6.192225], [2.073776, 0.002503, 6.192225], [2.062559, 2.06392, 4.12804], [0.001142, 0.002503, 8.222151], [0.001142, 2.04522, 10.335958], [2.043859, 0.002503, 10.335958], [2.062559, 2.06392, 8.25641], [0.001142, 4.159027, 0.005775], [0.001142, 6.188953, 2.07841], [2.062559, 4.124768, 2.067192], [2.073776, 6.188953, 0.005775], [0.001142, 4.129297, 4.132569], [0.001142, 6.188953, 6.192225], [2.066008, 4.128126, 6.192225], [2.066008, 6.188953, 4.131398], [0.001142, 4.129297, 8.251881], [0.001142, 6.188953, 10.306041], [2.062559, 4.124768, 10.317258], [2.066008, 6.188953, 8.253052], [0.001142, 8.218879, 0.005775], [0.001142, 10.332686, 2.048492], [2.062559, 8.253139, 2.067192], [2.043859, 10.332686, 0.005775], [0.001142, 8.248609, 4.132569], [0.001142, 10.302769, 6.192225], [2.066008, 8.24978, 6.192225], [2.062559, 10.313986, 4.12804], [0.001142, 8.248609, 8.251881], [0.001142, 10.332686, 10.335958], [2.062559, 8.253139, 10.317258], [2.062559, 10.313986, 8.25641], [4.157665, 0.002503, 0.005775], [4.123406, 2.06392, 2.067192], [6.187592, 0.002503, 2.07841], [6.187592, 2.075138, 0.005775], [4.127935, 0.002503, 4.132569], [4.126765, 2.067369, 6.192225], [6.187592, 0.002503, 6.192225], [6.187592, 2.067369, 4.131398], [4.127935, 0.002503, 8.251881], [4.123406, 2.06392, 10.317258], [6.187592, 0.002503, 10.306041], [6.187592, 2.067369, 8.253052], [4.127935, 4.129297, 0.005775], [4.126765, 6.188953, 2.070641], [6.187592, 4.128126, 2.070641], [6.187592, 6.188953, 0.005775], [4.124041, 4.125403, 4.128675], [4.126709, 6.188953, 6.192225], [6.187592, 4.128071, 6.192225], [6.187592, 6.188953, 4.131343], [4.124041, 4.125403, 8.255775], [4.126765, 6.188953, 10.313809], [6.187592, 4.128126, 10.313809], [6.187592, 6.188953, 8.253107], [4.127935, 8.248609, 0.005775], [4.123406, 10.313986, 2.067192], [6.187592, 8.24978, 2.070641], [6.187592, 10.302769, 0.005775], [4.124041, 8.252503, 4.128675], [4.126765, 10.310537, 6.192225], [6.187592, 8.249835, 6.192225], [6.187592, 10.310537, 4.131398], [4.124041, 8.252503, 8.255775], [4.123406, 10.313986, 10.317258], [6.187592, 8.24978, 10.313809], [6.187592, 10.310537, 8.253052], [8.217518, 0.002503, 0.005775], [8.251777, 2.06392, 2.067192], [10.331324, 0.002503, 2.048492], [10.331324, 2.04522, 0.005775], [8.247248, 0.002503, 4.132569], [8.248418, 2.067369, 6.192225], [10.301407, 0.002503, 6.192225], [10.312624, 2.06392, 4.12804], [8.247248, 0.002503, 8.251881], [8.251777, 2.06392, 10.317258], [10.331324, 0.002503, 10.335958], [10.312624, 2.06392, 8.25641], [8.247248, 4.129297, 0.005775], [8.248418, 6.188953, 2.070641], [10.312624, 4.124768, 2.067192], [10.301407, 6.188953, 0.005775], [8.251142, 4.125403, 4.128675], [8.248474, 6.188953, 6.192225], [10.309175, 4.128126, 6.192225], [10.309175, 6.188953, 4.131398], [8.251142, 4.125403, 8.255775], [8.248418, 6.188953, 10.313809], [10.312624, 4.124768, 10.317258], [10.309175, 6.188953, 8.253052], [8.247248, 8.248609, 0.005775], [8.251777, 10.313986, 2.067192], [10.312624, 8.253139, 2.067192], [10.331324, 10.332686, 0.005775], [8.251142, 8.252503, 4.128675], [8.248418, 10.310537, 6.192225], [10.309175, 8.24978, 6.192225], [10.312624, 10.313986, 4.12804], [8.251142, 8.252503, 8.255775], [8.251777, 10.313986, 10.317258], [10.312624, 8.253139, 10.317258], [10.312624, 10.313986, 8.25641]]}, "relaxed_by_dft_angstrom": {"symbols": ["Hf", "Au", "Au", "Au", "Au", "Au", "Au", "Au", "Au", "Au", "Au", "Au", "Au", "Au", "Au", "Au", "Au", "Au", "Au", "Au", "Au", "Au", "Au", "Au", "Au", "Au", "Au", "Au", "Au", "Au", "Au", "Au", "Au", "Au", "Au", "Au", "Au", "Au", "Au", "Au", "Au", "Au", "Au", "Au", "Au", "Au", "Au", "Au", "Au", "Au", "Au", "Au", "Au", "Au", "Au", "Au", "Au", "Au", "Au", "Au", "Au", "Au", "Au", "Au", "Au", "Au", "Au", "Au", "Au", "Au", "Au", "Au", "Au", "Au", "Au", "Au", "Au", "Au", "Au", "Au", "Au", "Au", "Au", "Au", "Au", "Au", "Au", "Au", "Au", "Au", "Au", "Au", "Au", "Au", "Au", "Au", "Au", "Au", "Au", "Au", "Au", "Au", "Au", "Au", "Au", "Au", "Au", "Au"], "cell": [[12.3729, 0.0, 0.0], [0.0, 12.3729, 0.0], [0.0, 0.0, 12.3729]], "positions": [[0.001142, 0.002503, 0.005775], [0.001142, 2.04522, 2.048492], [2.043859, 0.002503, 2.048492], [2.043859, 2.04522, 0.005775], [0.001142, 0.002503, 4.162299], [0.001142, 2.075138, 6.192225], [2.073776, 0.002503, 6.192225], [2.062559, 2.06392, 4.12804], [0.001142, 0.002503, 8.222151], [0.001142, 2.04522, 10.335958], [2.043859, 0.002503, 10.335958], [2.062559, 2.06392, 8.25641], [0.001142, 4.159027, 0.005775], [0.001142, 6.188953, 2.07841], [2.062559, 4.124768, 2.067192], [2.073776, 6.188953, 0.005775], [0.001142, 4.129297, 4.132569], [0.001142, 6.188953, 6.192225], [2.066008, 4.128126, 6.192225], [2.066008, 6.188953, 4.131398], [0.001142, 4.129297, 8.251881], [0.001142, 6.188953, 10.306041], [2.062559, 4.124768, 10.317258], [2.066008, 6.188953, 8.253052], [0.001142, 8.218879, 0.005775], [0.001142, 10.332686, 2.048492], [2.062559, 8.253138, 2.067192], [2.043859, 10.332686, 0.005775], [0.001142, 8.248609, 4.132569], [0.001142, 10.302769, 6.192225], [2.066008, 8.24978, 6.192225], [2.062559, 10.313986, 4.12804], [0.001142, 8.248609, 8.251881], [0.001142, 10.332686, 10.335958], [2.062559, 8.253138, 10.317258], [2.062559, 10.313986, 8.25641], [4.157665, 0.002503, 0.005775], [4.123406, 2.06392, 2.067192], [6.187592, 0.002503, 2.07841], [6.187592, 2.075138, 0.005775], [4.127935, 0.002503, 4.132569], [4.126765, 2.067369, 6.192225], [6.187592, 0.002503, 6.192225], [6.187592, 2.067369, 4.131398], [4.127935, 0.002503, 8.251881], [4.123406, 2.06392, 10.317258], [6.187592, 0.002503, 10.306041], [6.187592, 2.067369, 8.253052], [4.127935, 4.129297, 0.005775], [4.126765, 6.188953, 2.070641], [6.187592, 4.128126, 2.070641], [6.187592, 6.188953, 0.005775], [4.124041, 4.125403, 4.128675], [4.12671, 6.188953, 6.192225], [6.187592, 4.128071, 6.192225], [6.187592, 6.188953, 4.131343], [4.124041, 4.125403, 8.255775], [4.126765, 6.188953, 10.313809], [6.187592, 4.128126, 10.313809], [6.187592, 6.188953, 8.253107], [4.127935, 8.248609, 0.005775], [4.123406, 10.313986, 2.067192], [6.187592, 8.24978, 2.070641], [6.187592, 10.302769, 0.005775], [4.124041, 8.252503, 4.128675], [4.126765, 10.310537, 6.192225], [6.187592, 8.249835, 6.192225], [6.187592, 10.310537, 4.131398], [4.124041, 8.252503, 8.255775], [4.123406, 10.313986, 10.317258], [6.187592, 8.24978, 10.313809], [6.187592, 10.310537, 8.253052], [8.217518, 0.002503, 0.005775], [8.251777, 2.06392, 2.067192], [10.331324, 0.002503, 2.048492], [10.331324, 2.04522, 0.005775], [8.247248, 0.002503, 4.132569], [8.248418, 2.067369, 6.192225], [10.301407, 0.002503, 6.192225], [10.312624, 2.06392, 4.12804], [8.247248, 0.002503, 8.251881], [8.251777, 2.06392, 10.317258], [10.331324, 0.002503, 10.335958], [10.312624, 2.06392, 8.25641], [8.247248, 4.129297, 0.005775], [8.248418, 6.188953, 2.070641], [10.312624, 4.124768, 2.067192], [10.301407, 6.188953, 0.005775], [8.251142, 4.125403, 4.128675], [8.248474, 6.188953, 6.192225], [10.309176, 4.128126, 6.192225], [10.309176, 6.188953, 4.131398], [8.251142, 4.125403, 8.255775], [8.248418, 6.188953, 10.313809], [10.312624, 4.124768, 10.317258], [10.309176, 6.188953, 8.253052], [8.247248, 8.248609, 0.005775], [8.251777, 10.313986, 2.067192], [10.312624, 8.253138, 2.067192], [10.331324, 10.332686, 0.005775], [8.251142, 8.252503, 4.128675], [8.248418, 10.310537, 6.192225], [10.309176, 8.24978, 6.192225], [10.312624, 10.313986, 4.12804], [8.251142, 8.252503, 8.255775], [8.251777, 10.313986, 10.317258], [10.312624, 8.253138, 10.317258], [10.312624, 10.313986, 8.25641]]}}, {"cell": "clean Σ9(221) tilt boundary", "k_mesh": [4, 4, 2], "energy_eV": -1263693.6479817806, "stress_GPa": [[1.8215, -0.0, -0.0], [-0.0, 0.8446, -0.0224], [-0.0, -0.0224, 0.1522]], "total_site_moment_bohr_magnetons": 0.0, "start_made_by": "relaxation in the learned potential PET-OMat", "start_angstrom": {"symbols": ["Au", "Au", "Au", "Au", "Au", "Au", "Au", "Au", "Au", "Au", "Au", "Au", "Au", "Au", "Au", "Au", "Au", "Au", "Au", "Au", "Au", "Au", "Au", "Au", "Au", "Au", "Au", "Au", "Au", "Au", "Au", "Au", "Au", "Au", "Au", "Au", "Au", "Au", "Au", "Au", "Au", "Au", "Au", "Au", "Au", "Au", "Au", "Au", "Au", "Au", "Au", "Au", "Au", "Au", "Au", "Au", "Au", "Au", "Au", "Au", "Au", "Au", "Au", "Au", "Au", "Au", "Au", "Au", "Au", "Au", "Au", "Au", "Au", "Au", "Au", "Au", "Au", "Au", "Au", "Au", "Au", "Au", "Au", "Au", "Au", "Au", "Au", "Au", "Au", "Au", "Au", "Au", "Au", "Au", "Au", "Au"], "cell": [[8.748961, -0.0, -0.0], [-0.0, 8.748961, -0.0], [-0.0, 0.874896, 22.723757]], "positions": [[0.733412, 8.960013, 17.651786], [2.191572, 2.654693, 18.190773], [0.733412, 5.008933, 18.8799], [2.191572, 7.443583, 19.701152], [0.733412, 1.157521, 20.371398], [2.191572, 3.588873, 20.951993], [0.733412, 5.997183, 21.730097], [2.191572, 8.419217, 22.417087], [0.733412, 1.274692, 0.333305], [2.191572, 3.696726, 1.020296], [0.733412, 6.105035, 1.798399], [2.191572, 8.536388, 2.378995], [0.733412, 2.250326, 3.049241], [2.191572, 4.684976, 3.870492], [0.733412, 7.039216, 4.559619], [2.191572, 0.733896, 5.098607], [2.191572, 6.579051, 16.989356], [0.733412, 2.227644, 15.759791], [2.191572, 4.598527, 15.063931], [0.733412, 7.06246, 14.569688], [2.191572, 0.665099, 13.858661], [0.733412, 3.07793, 13.030464], [2.191572, 5.591557, 12.386317], [0.733412, 8.031318, 11.790418], [2.191572, 1.662591, 10.959975], [0.733412, 4.102352, 10.364076], [2.191572, 6.615979, 9.719929], [0.733412, 9.02881, 8.891731], [2.191572, 2.631449, 8.180705], [0.733412, 5.095382, 7.686462], [2.191572, 7.466265, 6.990602], [0.733412, 3.114858, 5.761037], [3.649732, 8.960013, 17.651786], [5.107893, 2.654693, 18.190773], [3.649732, 5.008933, 18.8799], [5.107893, 7.443583, 19.701152], [3.649732, 1.157521, 20.371398], [5.107893, 3.588873, 20.951993], [3.649732, 5.997183, 21.730097], [5.107893, 8.419217, 22.417087], [3.649732, 1.274692, 0.333305], [5.107893, 3.696726, 1.020296], [3.649732, 6.105035, 1.798399], [5.107893, 8.536388, 2.378995], [3.649732, 2.250326, 3.049241], [5.107893, 4.684976, 3.870492], [3.649732, 7.039216, 4.559619], [5.107893, 0.733896, 5.098607], [5.107893, 6.579051, 16.989356], [3.649732, 2.227644, 15.759791], [5.107893, 4.598527, 15.063931], [3.649732, 7.06246, 14.569688], [5.107893, 0.665099, 13.858661], [3.649732, 3.07793, 13.030464], [5.107893, 5.591557, 12.386317], [3.649732, 8.031318, 11.790418], [5.107893, 1.662591, 10.959975], [3.649732, 4.102352, 10.364076], [5.107893, 6.615979, 9.719929], [3.649732, 9.02881, 8.891731], [5.107893, 2.631449, 8.180705], [3.649732, 5.095382, 7.686462], [5.107893, 7.466265, 6.990602], [3.649732, 3.114858, 5.761037], [6.566053, 8.960013, 17.651786], [8.024213, 2.654693, 18.190773], [6.566053, 5.008933, 18.8799], [8.024213, 7.443583, 19.701152], [6.566053, 1.157521, 20.371398], [8.024213, 3.588873, 20.951993], [6.566053, 5.997183, 21.730097], [8.024213, 8.419217, 22.417087], [6.566053, 1.274692, 0.333305], [8.024213, 3.696726, 1.020296], [6.566053, 6.105035, 1.798399], [8.024213, 8.536388, 2.378995], [6.566053, 2.250326, 3.049241], [8.024213, 4.684976, 3.870492], [6.566053, 7.039216, 4.559619], [8.024213, 0.733896, 5.098607], [8.024213, 6.579051, 16.989356], [6.566053, 2.227644, 15.759791], [8.024213, 4.598527, 15.063931], [6.566053, 7.06246, 14.569688], [8.024213, 0.665099, 13.858661], [6.566053, 3.07793, 13.030464], [8.024213, 5.591557, 12.386317], [6.566053, 8.031318, 11.790418], [8.024213, 1.662591, 10.959975], [6.566053, 4.102352, 10.364076], [8.024213, 6.615979, 9.719929], [6.566053, 9.02881, 8.891731], [8.024213, 2.631449, 8.180705], [6.566053, 5.095382, 7.686462], [8.024213, 7.466265, 6.990602], [6.566053, 3.114858, 5.761037]]}, "relaxed_by_dft_angstrom": {"symbols": ["Au", "Au", "Au", "Au", "Au", "Au", "Au", "Au", "Au", "Au", "Au", "Au", "Au", "Au", "Au", "Au", "Au", "Au", "Au", "Au", "Au", "Au", "Au", "Au", "Au", "Au", "Au", "Au", "Au", "Au", "Au", "Au", "Au", "Au", "Au", "Au", "Au", "Au", "Au", "Au", "Au", "Au", "Au", "Au", "Au", "Au", "Au", "Au", "Au", "Au", "Au", "Au", "Au", "Au", "Au", "Au", "Au", "Au", "Au", "Au", "Au", "Au", "Au", "Au", "Au", "Au", "Au", "Au", "Au", "Au", "Au", "Au", "Au", "Au", "Au", "Au", "Au", "Au", "Au", "Au", "Au", "Au", "Au", "Au", "Au", "Au", "Au", "Au", "Au", "Au", "Au", "Au", "Au", "Au", "Au", "Au"], "cell": [[8.748961, 0.0, 0.0], [0.0, 8.748961, 0.0], [0.0, 0.874896, 22.723757]], "positions": [[0.733412, 8.955521, 17.629233], [2.191572, 2.656861, 18.177018], [0.733412, 5.007063, 18.882518], [2.191572, 7.455437, 19.694462], [0.733412, 1.166417, 20.348328], [2.191572, 3.591299, 20.96301], [0.733412, 6.002419, 21.722182], [2.191572, 8.431066, 22.413244], [0.733412, 1.262843, 0.337149], [2.191572, 3.69149, 1.02821], [0.733412, 6.10261, 1.787383], [2.191572, 8.527492, 2.402065], [0.733412, 2.238472, 3.055931], [2.191572, 4.686846, 3.867875], [0.733412, 7.037048, 4.573375], [2.191572, 0.738388, 5.12116], [2.191572, 6.568374, 16.993431], [0.733412, 2.22723, 15.748321], [2.191572, 4.59751, 15.075037], [0.733412, 7.068918, 14.577137], [2.191572, 0.666951, 13.856788], [0.733412, 3.088457, 13.025806], [2.191572, 5.590352, 12.39871], [0.733412, 8.030089, 11.785881], [2.191572, 1.66382, 10.964511], [0.733412, 4.103557, 10.351683], [2.191572, 6.605452, 9.724587], [0.733412, 9.026958, 8.893605], [2.191572, 2.624991, 8.173255], [0.733412, 5.096399, 7.675355], [2.191572, 7.466679, 7.002071], [0.733412, 3.125535, 5.756962], [3.649732, 8.955521, 17.629233], [5.107893, 2.656861, 18.177018], [3.649732, 5.007063, 18.882518], [5.107893, 7.455437, 19.694462], [3.649732, 1.166417, 20.348328], [5.107893, 3.591299, 20.96301], [3.649732, 6.002419, 21.722182], [5.107893, 8.431066, 22.413244], [3.649732, 1.262843, 0.337149], [5.107893, 3.69149, 1.02821], [3.649732, 6.10261, 1.787383], [5.107893, 8.527492, 2.402065], [3.649732, 2.238472, 3.055931], [5.107893, 4.686846, 3.867875], [3.649732, 7.037048, 4.573375], [5.107893, 0.738388, 5.12116], [5.107893, 6.568374, 16.993431], [3.649732, 2.22723, 15.748321], [5.107893, 4.59751, 15.075037], [3.649732, 7.068918, 14.577137], [5.107893, 0.666951, 13.856788], [3.649732, 3.088457, 13.025806], [5.107893, 5.590352, 12.39871], [3.649732, 8.030089, 11.785881], [5.107893, 1.66382, 10.964511], [3.649732, 4.103557, 10.351683], [5.107893, 6.605452, 9.724587], [3.649732, 9.026958, 8.893605], [5.107893, 2.624991, 8.173255], [3.649732, 5.096399, 7.675355], [5.107893, 7.466679, 7.002071], [3.649732, 3.125535, 5.756962], [6.566053, 8.955521, 17.629233], [8.024213, 2.656861, 18.177018], [6.566053, 5.007063, 18.882518], [8.024213, 7.455437, 19.694462], [6.566053, 1.166417, 20.348328], [8.024213, 3.591299, 20.96301], [6.566053, 6.002419, 21.722182], [8.024213, 8.431066, 22.413244], [6.566053, 1.262843, 0.337149], [8.024213, 3.69149, 1.02821], [6.566053, 6.10261, 1.787383], [8.024213, 8.527492, 2.402065], [6.566053, 2.238472, 3.055931], [8.024213, 4.686846, 3.867875], [6.566053, 7.037048, 4.573375], [8.024213, 0.738388, 5.12116], [8.024213, 6.568374, 16.993431], [6.566053, 2.22723, 15.748321], [8.024213, 4.59751, 15.075037], [6.566053, 7.068918, 14.577137], [8.024213, 0.666951, 13.856788], [6.566053, 3.088457, 13.025806], [8.024213, 5.590352, 12.39871], [6.566053, 8.030089, 11.785881], [8.024213, 1.66382, 10.964511], [6.566053, 4.103557, 10.351683], [8.024213, 6.605452, 9.724587], [6.566053, 9.026958, 8.893605], [8.024213, 2.624991, 8.173255], [6.566053, 5.096399, 7.675355], [8.024213, 7.466679, 7.002071], [6.566053, 3.125535, 5.756962]]}}, {"cell": "Σ9(221) tilt boundary with one Hf", "site": "in place of one Au, 0.1 Å from site 10, with like sites only 2.92 Å apart, 12 neighbours at 2.83–2.93 Å and the next at 4.09", "energy_from_the_grain_eV": -0.021, "k_mesh": [4, 4, 2], "energy_eV": -1266264.915847102, "stress_GPa": [[1.6198, -0.0, -0.0], [-0.0, 0.636, 0.0375], [-0.0, 0.0375, -0.1404]], "total_site_moment_bohr_magnetons": 0.0, "start_made_by": "relaxation in the learned potential PET-OMat", "start_angstrom": {"symbols": ["Au", "Au", "Au", "Au", "Au", "Au", "Au", "Au", "Au", "Au", "Au", "Au", "Au", "Au", "Au", "Au", "Au", "Au", "Au", "Au", "Au", "Au", "Au", "Au", "Au", "Au", "Au", "Au", "Au", "Au", "Au", "Au", "Au", "Au", "Au", "Au", "Au", "Au", "Au", "Au", "Au", "Au", "Au", "Au", "Au", "Au", "Au", "Au", "Au", "Au", "Au", "Au", "Au", "Au", "Au", "Au", "Au", "Au", "Au", "Au", "Au", "Au", "Au", "Au", "Au", "Au", "Au", "Au", "Au", "Au", "Au", "Au", "Au", "Au", "Au", "Au", "Au", "Au", "Au", "Au", "Au", "Au", "Au", "Au", "Au", "Au", "Hf", "Au", "Au", "Au", "Au", "Au", "Au", "Au", "Au", "Au"], "cell": [[8.748961, 0.0, 0.0], [0.0, 8.748961, 0.0], [0.0, 0.874896, 22.723757]], "positions": [[0.739064, 8.949366, 17.646493], [2.193842, 2.657275, 18.169515], [0.735213, 5.004169, 18.882779], [2.190266, 7.454721, 19.706608], [0.732571, 1.174313, 20.353811], [2.189302, 3.590533, 20.965966], [0.733634, 6.00456, 21.725633], [2.192404, 8.440214, 22.417121], [0.73299, 1.27287, 0.344143], [2.193335, 3.702158, 1.029136], [0.735062, 6.11608, 1.78437], [2.193621, 8.54543, 2.403723], [0.736065, 2.260779, 3.060633], [2.192439, 4.710234, 3.868301], [0.735385, 7.06496, 4.564723], [2.192413, 0.763051, 5.124258], [2.197661, 6.566104, 17.005614], [0.7409, 2.18325, 15.745977], [2.2081, 4.566872, 15.119893], [0.721066, 7.041272, 14.566817], [2.193956, 0.646921, 13.838638], [0.722078, 3.10995, 13.036663], [2.159278, 5.58366, 12.418752], [0.720166, 7.993386, 11.79202], [2.192129, 1.681078, 10.967244], [0.708138, 4.130226, 10.385055], [2.205625, 6.623654, 9.712957], [0.733175, 9.028545, 8.889648], [2.189721, 2.631714, 8.175315], [0.733427, 5.109564, 7.682664], [2.192751, 7.480108, 6.994551], [0.734658, 3.154024, 5.759634], [3.650676, 8.945861, 17.642106], [5.107511, 2.657275, 18.169515], [3.650676, 4.999146, 18.899366], [5.111087, 7.454721, 19.706608], [3.650676, 1.169289, 20.347883], [5.112051, 3.590533, 20.965966], [3.650676, 6.005696, 21.723996], [5.108949, 8.440214, 22.417121], [3.650676, 1.271959, 0.335941], [5.108018, 3.702158, 1.029136], [3.650676, 6.115457, 1.785312], [5.107732, 8.54543, 2.403723], [3.650676, 2.25716, 3.056047], [5.108914, 4.710234, 3.868301], [3.650676, 7.061874, 4.567585], [5.10894, 0.763051, 5.124258], [5.103692, 6.566104, 17.005614], [3.650676, 2.181787, 15.739347], [5.093253, 4.566872, 15.119893], [3.650676, 7.037846, 14.5868], [5.107397, 0.646921, 13.838638], [3.650676, 3.084806, 13.029541], [5.142075, 5.58366, 12.418752], [3.650676, 8.025504, 11.786007], [5.109224, 1.681078, 10.967244], [3.650676, 4.130865, 10.360819], [5.095728, 6.623654, 9.712957], [3.650676, 9.045385, 8.900062], [5.111632, 2.631714, 8.175315], [3.650676, 5.10256, 7.680329], [5.108602, 7.480108, 6.994551], [3.650676, 3.148046, 5.75391], [6.562289, 8.949366, 17.646493], [8.025157, 2.661946, 18.163179], [6.56614, 5.004169, 18.882779], [8.025157, 7.457953, 19.704821], [6.568782, 1.174313, 20.353811], [8.025157, 3.595647, 20.96234], [6.567719, 6.00456, 21.725633], [8.025157, 8.438449, 22.416283], [6.568363, 1.27287, 0.344143], [8.025157, 3.701579, 1.032701], [6.566291, 6.11608, 1.78437], [8.025157, 8.54349, 2.405173], [6.565288, 2.260779, 3.060633], [8.025157, 4.712145, 3.868374], [6.565968, 7.06496, 4.564723], [8.025157, 0.768075, 5.119426], [8.025157, 6.579939, 17.009527], [6.560453, 2.18325, 15.745977], [8.025157, 4.577052, 15.117247], [6.580287, 7.041272, 14.566817], [8.025157, 0.671776, 13.850146], [6.579275, 3.10995, 13.036663], [8.025157, 5.57766, 12.481862], [6.581187, 7.993386, 11.79202], [8.025157, 1.637029, 10.958277], [6.593215, 4.130226, 10.385055], [8.025157, 6.58381, 9.761531], [6.568178, 9.028545, 8.889648], [8.025157, 2.630489, 8.171976], [6.567926, 5.109564, 7.682664], [8.025157, 7.479331, 6.992395], [6.566695, 3.154024, 5.759634]]}, "relaxed_by_dft_angstrom": {"symbols": ["Au", "Au", "Au", "Au", "Au", "Au", "Au", "Au", "Au", "Au", "Au", "Au", "Au", "Au", "Au", "Au", "Au", "Au", "Au", "Au", "Au", "Au", "Au", "Au", "Au", "Au", "Au", "Au", "Au", "Au", "Au", "Au", "Au", "Au", "Au", "Au", "Au", "Au", "Au", "Au", "Au", "Au", "Au", "Au", "Au", "Au", "Au", "Au", "Au", "Au", "Au", "Au", "Au", "Au", "Au", "Au", "Au", "Au", "Au", "Au", "Au", "Au", "Au", "Au", "Au", "Au", "Au", "Au", "Au", "Au", "Au", "Au", "Au", "Au", "Au", "Au", "Au", "Au", "Au", "Au", "Au", "Au", "Au", "Au", "Au", "Au", "Hf", "Au", "Au", "Au", "Au", "Au", "Au", "Au", "Au", "Au"], "cell": [[8.748961, 0.0, 0.0], [0.0, 8.748961, 0.0], [0.0, 0.874896, 22.723757]], "positions": [[0.737556, 8.954097, 17.653733], [2.196201, 2.661796, 18.174184], [0.735292, 5.005488, 18.883974], [2.188443, 7.456539, 19.70904], [0.732349, 1.172023, 20.364919], [2.187301, 3.592374, 20.968619], [0.732166, 6.00218, 21.729497], [2.192723, 8.43885, 22.416156], [0.732245, 1.277682, 0.347375], [2.193633, 3.705629, 1.028994], [0.736855, 6.117383, 1.786635], [2.194506, 8.546126, 2.396897], [0.738908, 2.261091, 3.063347], [2.192624, 4.707309, 3.866281], [0.734354, 7.064063, 4.558832], [2.192683, 0.758747, 5.124076], [2.199171, 6.567807, 17.009477], [0.741242, 2.189008, 15.752607], [2.217431, 4.565687, 15.119495], [0.718797, 7.036926, 14.571224], [2.192584, 0.64242, 13.845342], [0.72631, 3.108873, 13.041243], [2.161754, 5.587068, 12.416712], [0.722918, 7.998501, 11.797966], [2.190159, 1.678693, 10.950275], [0.708894, 4.128996, 10.391214], [2.205042, 6.629574, 9.711706], [0.729092, 9.031765, 8.872058], [2.192241, 2.6271, 8.166314], [0.734815, 5.105273, 7.695875], [2.195549, 7.469541, 6.985428], [0.734183, 3.155192, 5.757646], [3.650676, 8.948367, 17.648675], [5.105151, 2.661796, 18.174184], [3.650676, 5.00319, 18.904921], [5.11291, 7.456539, 19.70904], [3.650676, 1.172478, 20.350811], [5.114052, 3.592374, 20.968619], [3.650676, 6.005814, 21.722499], [5.10863, 8.43885, 22.416156], [3.650676, 1.276152, 0.33307], [5.10772, 3.705629, 1.028994], [3.650676, 6.115025, 1.782532], [5.106846, 8.546126, 2.396897], [3.650676, 2.252673, 3.050691], [5.108728, 4.707309, 3.866281], [3.650676, 7.059075, 4.559177], [5.10867, 0.758747, 5.124076], [5.102182, 6.567807, 17.009477], [3.650676, 2.17851, 15.743868], [5.083922, 4.565687, 15.119495], [3.650676, 7.041382, 14.595254], [5.108769, 0.64242, 13.845342], [3.650676, 3.069915, 13.02229], [5.139599, 5.587068, 12.416712], [3.650676, 8.031552, 11.785821], [5.111194, 1.678693, 10.950275], [3.650676, 4.13216, 10.359182], [5.09631, 6.629574, 9.711706], [3.650676, 9.041632, 8.885726], [5.109111, 2.6271, 8.166314], [3.650676, 5.095675, 7.679282], [5.105804, 7.469541, 6.985428], [3.650676, 3.142124, 5.747135], [6.563796, 8.954097, 17.653733], [8.025157, 2.661324, 18.171815], [6.566061, 5.005488, 18.883974], [8.025157, 7.455103, 19.706646], [6.569004, 1.172023, 20.364919], [8.025157, 3.594841, 20.96432], [6.569187, 6.00218, 21.729497], [8.025157, 8.431945, 22.419057], [6.569108, 1.277682, 0.347375], [8.025157, 3.703347, 1.038565], [6.564498, 6.117383, 1.786635], [8.025157, 8.546408, 2.39711], [6.562445, 2.261091, 3.063347], [8.025157, 4.711782, 3.866652], [6.566999, 7.064063, 4.558832], [8.025157, 0.765368, 5.112882], [8.025157, 6.580766, 17.010546], [6.56011, 2.189008, 15.752607], [8.025157, 4.5794, 15.117383], [6.582556, 7.036926, 14.571224], [8.025157, 0.677452, 13.858327], [6.575043, 3.108873, 13.041243], [8.025157, 5.581479, 12.472828], [6.578434, 7.998501, 11.797966], [8.025157, 1.633105, 10.955139], [6.592459, 4.128996, 10.391214], [8.025157, 6.594164, 9.758778], [6.572261, 9.031765, 8.872058], [8.025157, 2.64095, 8.170212], [6.566537, 5.105273, 7.695875], [8.025157, 7.470932, 6.982144], [6.56717, 3.155192, 5.757646]]}}, {"cell": "Σ9(221) tilt boundary with one Hf", "site": "in place of one Au, 0.0 Å from site 8, with like sites only 2.91 Å apart, 12 neighbours at 2.88–2.99 Å and the next at 4.03", "energy_from_the_grain_eV": 0.03, "k_mesh": [4, 4, 2], "energy_eV": -1266264.8661873268, "stress_GPa": [[1.6033, -0.0, -0.0], [-0.0, 0.5332, -0.0121], [-0.0, -0.0121, -0.0719]], "total_site_moment_bohr_magnetons": 0.0, "start_made_by": "relaxation in the learned potential PET-OMat", "start_angstrom": {"symbols": ["Au", "Au", "Au", "Au", "Au", "Au", "Au", "Au", "Au", "Au", "Au", "Au", "Au", "Au", "Au", "Au", "Au", "Au", "Au", "Au", "Au", "Au", "Au", "Au", "Au", "Au", "Au", "Au", "Au", "Au", "Au", "Au", "Au", "Au", "Au", "Au", "Au", "Au", "Au", "Au", "Au", "Au", "Au", "Au", "Au", "Au", "Au", "Au", "Au", "Au", "Au", "Au", "Au", "Au", "Au", "Au", "Au", "Au", "Au", "Au", "Au", "Au", "Au", "Au", "Au", "Au", "Au", "Au", "Au", "Au", "Au", "Au", "Au", "Au", "Au", "Au", "Au", "Au", "Au", "Au", "Au", "Au", "Au", "Au", "Au", "Au", "Au", "Hf", "Au", "Au", "Au", "Au", "Au", "Au", "Au", "Au"], "cell": [[8.748961, 0.0, 0.0], [0.0, 8.748961, 0.0], [0.0, 0.874896, 22.723757]], "positions": [[0.735833, 8.968157, 17.629091], [2.192516, 2.65555, 18.21843], [0.736606, 5.011721, 18.891584], [2.192516, 7.459016, 19.699146], [0.732631, 1.163376, 20.35816], [2.192516, 3.591301, 20.986631], [0.734042, 6.002121, 21.729462], [2.192516, 8.424368, 22.421775], [0.731992, 1.253953, 0.343744], [2.192516, 3.684867, 1.036168], [0.733947, 6.089508, 1.796272], [2.192516, 8.514591, 2.406189], [0.73326, 2.226778, 3.056458], [2.192516, 4.673513, 3.880841], [0.730656, 7.020767, 4.577938], [2.192516, 0.723179, 5.112406], [2.192516, 6.571378, 17.004302], [0.738689, 2.262674, 15.769091], [2.192516, 4.625455, 15.062233], [0.738776, 7.099183, 14.607043], [2.192516, 0.684135, 13.873], [0.74124, 3.10562, 13.03603], [2.192516, 5.614778, 12.39481], [0.709381, 8.040355, 11.790412], [2.192516, 1.682239, 10.971628], [0.736872, 4.126262, 10.352693], [2.192516, 6.63094, 9.717533], [0.745838, 9.049037, 8.871055], [2.192516, 2.646632, 8.184647], [0.742357, 5.0994, 7.654496], [2.192516, 7.465518, 6.997853], [0.733733, 3.100958, 5.760351], [3.6492, 8.968157, 17.629091], [5.110049, 2.665029, 18.185059], [3.648427, 5.011721, 18.891584], [5.107654, 7.461634, 19.70292], [3.652402, 1.163376, 20.35816], [5.1092, 3.593468, 20.964733], [3.650991, 6.002121, 21.729462], [5.109537, 8.425379, 22.423934], [3.653041, 1.253953, 0.343744], [5.109736, 3.682242, 1.029255], [3.651085, 6.089508, 1.796272], [5.109898, 8.515127, 2.410383], [3.651773, 2.226778, 3.056458], [5.109363, 4.668167, 3.873232], [3.654376, 7.020767, 4.577938], [5.112139, 0.725547, 5.123544], [5.117069, 6.585868, 17.001621], [3.646343, 2.262674, 15.769091], [5.104223, 4.617726, 15.086882], [3.646257, 7.099183, 14.607043], [5.126492, 0.685404, 13.830165], [3.643793, 3.10562, 13.03603], [5.123229, 5.629025, 12.393221], [3.675652, 8.040355, 11.790412], [5.107543, 1.650978, 10.994859], [3.648161, 4.126262, 10.352693], [5.111424, 6.610479, 9.730046], [3.639194, 9.049037, 8.871055], [5.1081, 2.634007, 8.188464], [3.642675, 5.0994, 7.654496], [5.111446, 7.467138, 7.008633], [3.651299, 3.100958, 5.760351], [6.566997, 8.969703, 17.63927], [8.023945, 2.665029, 18.185059], [6.566997, 5.017985, 18.884981], [8.02634, 7.461634, 19.70292], [6.566997, 1.168859, 20.358477], [8.024793, 3.593468, 20.964733], [6.566997, 6.001354, 21.726232], [8.024457, 8.425379, 22.423934], [6.566997, 1.256691, 0.342705], [8.024258, 3.682242, 1.029255], [6.566997, 6.090198, 1.795275], [8.024095, 8.515127, 2.410383], [6.566997, 2.227192, 3.060278], [8.024631, 4.668167, 3.873232], [6.566997, 7.01706, 4.58137], [8.021855, 0.725547, 5.123544], [8.016925, 6.585868, 17.001621], [6.566997, 2.241055, 15.755488], [8.029771, 4.617726, 15.086882], [6.566997, 7.085344, 14.520382], [8.007502, 0.685404, 13.830165], [6.566997, 3.147238, 13.042259], [8.010764, 5.629025, 12.393221], [6.566997, 8.049952, 11.750866], [8.026451, 1.650978, 10.994859], [6.566997, 4.072863, 10.340827], [8.02257, 6.610479, 9.730046], [6.566997, 9.011634, 8.943675], [8.025894, 2.634007, 8.188464], [6.566997, 5.094787, 7.668241], [8.022548, 7.467138, 7.008633], [6.566997, 3.10813, 5.768036]]}, "relaxed_by_dft_angstrom": {"symbols": ["Au", "Au", "Au", "Au", "Au", "Au", "Au", "Au", "Au", "Au", "Au", "Au", "Au", "Au", "Au", "Au", "Au", "Au", "Au", "Au", "Au", "Au", "Au", "Au", "Au", "Au", "Au", "Au", "Au", "Au", "Au", "Au", "Au", "Au", "Au", "Au", "Au", "Au", "Au", "Au", "Au", "Au", "Au", "Au", "Au", "Au", "Au", "Au", "Au", "Au", "Au", "Au", "Au", "Au", "Au", "Au", "Au", "Au", "Au", "Au", "Au", "Au", "Au", "Au", "Au", "Au", "Au", "Au", "Au", "Au", "Au", "Au", "Au", "Au", "Au", "Au", "Au", "Au", "Au", "Au", "Au", "Au", "Au", "Au", "Au", "Au", "Au", "Hf", "Au", "Au", "Au", "Au", "Au", "Au", "Au", "Au"], "cell": [[8.748961, 0.0, 0.0], [0.0, 8.748961, 0.0], [0.0, 0.874896, 22.723757]], "positions": [[0.735675, 8.96289, 17.617447], [2.192516, 2.649765, 18.224721], [0.735467, 5.008963, 18.898244], [2.192516, 7.464768, 19.699532], [0.733972, 1.158602, 20.358786], [2.192516, 3.589477, 20.985657], [0.735163, 6.001262, 21.72895], [2.192516, 8.421799, 22.427612], [0.733139, 1.258589, 0.340685], [2.192516, 3.687787, 1.033142], [0.733374, 6.09118, 1.797444], [2.192516, 8.518543, 2.402001], [0.732622, 2.228036, 3.053285], [2.192516, 4.667893, 3.876247], [0.729057, 7.017884, 4.572677], [2.192516, 0.716548, 5.107329], [2.192516, 6.551065, 17.018373], [0.74048, 2.276672, 15.77508], [2.192516, 4.629513, 15.044853], [0.743145, 7.100436, 14.627232], [2.192516, 0.681632, 13.882241], [0.736615, 3.095421, 13.030396], [2.192516, 5.616466, 12.386056], [0.70883, 8.043669, 11.80411], [2.192516, 1.675224, 10.962954], [0.737629, 4.125874, 10.351918], [2.192516, 6.644091, 9.71453], [0.750575, 9.058989, 8.848472], [2.192516, 2.660178, 8.181455], [0.738468, 5.097489, 7.657787], [2.192516, 7.452227, 6.987408], [0.73431, 3.094919, 5.757724], [3.649357, 8.96289, 17.617447], [5.109051, 2.659532, 18.192332], [3.649566, 5.008963, 18.898244], [5.106831, 7.461204, 19.706347], [3.651061, 1.158602, 20.358786], [5.107415, 3.588889, 20.966607], [3.64987, 6.001262, 21.72895], [5.107995, 8.42475, 22.423099], [3.651894, 1.258589, 0.340685], [5.109445, 3.686907, 1.028541], [3.651658, 6.09118, 1.797444], [5.109982, 8.519901, 2.403028], [3.65241, 2.228036, 3.053285], [5.108783, 4.668797, 3.871771], [3.655976, 7.017884, 4.572677], [5.113956, 0.725479, 5.119724], [5.121058, 6.576697, 17.011084], [3.644553, 2.276672, 15.77508], [5.108536, 4.622016, 15.075267], [3.641888, 7.100436, 14.627232], [5.125621, 0.681048, 13.854666], [3.648417, 3.095421, 13.030396], [5.122521, 5.629038, 12.3892], [3.676203, 8.043669, 11.80411], [5.100757, 1.645782, 10.981382], [3.647404, 4.125874, 10.351918], [5.106566, 6.625642, 9.735358], [3.634458, 9.058989, 8.848472], [5.114649, 2.640518, 8.180691], [3.646565, 5.097489, 7.657787], [5.112509, 7.466387, 7.004255], [3.650723, 3.094919, 5.757724], [6.566997, 8.966937, 17.638991], [8.024942, 2.659532, 18.192332], [6.566997, 5.012192, 18.898845], [8.027163, 7.461204, 19.706347], [6.566997, 1.165479, 20.362863], [8.026579, 3.588889, 20.966607], [6.566997, 6.000099, 21.729365], [8.025999, 8.42475, 22.423099], [6.566997, 1.261296, 0.342215], [8.024549, 3.686907, 1.028541], [6.566997, 6.094189, 1.794014], [8.024012, 8.519901, 2.403028], [6.566997, 2.232087, 3.057378], [8.025211, 4.668797, 3.871771], [6.566997, 7.018692, 4.573664], [8.020038, 0.725479, 5.119724], [8.012935, 6.576697, 17.011084], [6.566997, 2.245681, 15.764634], [8.025458, 4.622016, 15.075267], [6.566997, 7.084404, 14.536473], [8.008373, 0.681048, 13.854666], [6.566997, 3.135385, 13.035281], [8.011473, 5.629038, 12.3892], [6.566997, 8.052769, 11.775891], [8.033237, 1.645782, 10.981382], [6.566997, 4.067553, 10.338014], [8.027427, 6.625642, 9.735358], [6.566997, 9.012293, 8.939039], [8.019345, 2.640518, 8.180691], [6.566997, 5.106008, 7.674653], [8.021484, 7.466387, 7.004255], [6.566997, 3.112721, 5.765007]]}}, {"cell": "Σ9(221) tilt boundary with one Hf", "site": "in place of one Au, 0.0 Å from site 7, with like sites only 2.92 Å apart, 12 neighbours at 2.86–2.93 Å and the next at 4.06", "energy_from_the_grain_eV": 0.042, "k_mesh": [4, 4, 2], "energy_eV": -1266264.8505898342, "stress_GPa": [[1.6825, -0.0, -0.0], [-0.0, 0.5714, 0.01], [-0.0, 0.01, -0.2107]], "total_site_moment_bohr_magnetons": 0.0, "start_made_by": "relaxation in the learned potential PET-OMat", "start_angstrom": {"symbols": ["Au", "Au", "Au", "Au", "Au", "Au", "Au", "Au", "Au", "Au", "Au", "Au", "Au", "Au", "Au", "Au", "Au", "Au", "Au", "Au", "Au", "Au", "Au", "Au", "Au", "Au", "Au", "Au", "Au", "Au", "Au", "Au", "Au", "Au", "Au", "Au", "Au", "Au", "Au", "Au", "Au", "Au", "Au", "Au", "Au", "Au", "Au", "Au", "Au", "Au", "Au", "Au", "Au", "Au", "Au", "Au", "Au", "Au", "Au", "Au", "Au", "Au", "Au", "Au", "Au", "Au", "Au", "Au", "Au", "Au", "Au", "Au", "Au", "Au", "Au", "Au", "Au", "Au", "Au", "Au", "Au", "Au", "Au", "Au", "Au", "Au", "Au", "Au", "Au", "Au", "Hf", "Au", "Au", "Au", "Au", "Au"], "cell": [[8.748961, 0.0, 0.0], [0.0, 8.748961, 0.0], [0.0, 0.874896, 22.723757]], "positions": [[0.735273, 8.969668, 17.647592], [2.185995, 2.669736, 18.186467], [0.73357, 5.023297, 18.881736], [2.192352, 7.466159, 19.702252], [0.73307, 1.178381, 20.357626], [2.192425, 3.603962, 20.963362], [0.734277, 6.01045, 21.725158], [2.193879, 8.437244, 22.418787], [0.734085, 1.270641, 0.336965], [2.194849, 3.70072, 1.026654], [0.735626, 6.10399, 1.788811], [2.193736, 8.535991, 2.397746], [0.736437, 2.249932, 3.048208], [2.190492, 4.692421, 3.881286], [0.733757, 7.048986, 4.564596], [2.196577, 0.750379, 5.109124], [2.192351, 6.588414, 16.999704], [0.737743, 2.212049, 15.747064], [2.186076, 4.600684, 15.100393], [0.734651, 7.069344, 14.578351], [2.197114, 0.664795, 13.862034], [0.73551, 3.090176, 13.041453], [2.209171, 5.572055, 12.428166], [0.718754, 8.007295, 11.759667], [2.192618, 1.654367, 10.977896], [0.72043, 4.127696, 10.353883], [2.163796, 6.587072, 9.727854], [0.717554, 8.983438, 8.933851], [2.19057, 2.637375, 8.187635], [0.727048, 5.107442, 7.685289], [2.199655, 7.489466, 6.992285], [0.737049, 3.120883, 5.756917], [3.650676, 8.971612, 17.637408], [5.115358, 2.669736, 18.186467], [3.650676, 5.017239, 18.880906], [5.109001, 7.466159, 19.702252], [3.650676, 1.175969, 20.3527], [5.108928, 3.603962, 20.963362], [3.650676, 6.013145, 21.723533], [5.107474, 8.437244, 22.418787], [3.650676, 1.273301, 0.334527], [5.106504, 3.70072, 1.026654], [3.650676, 6.105136, 1.797988], [5.107617, 8.535991, 2.397746], [3.650676, 2.253173, 3.055666], [5.110861, 4.692421, 3.881286], [3.650676, 7.042923, 4.572967], [5.104776, 0.750379, 5.109124], [5.109002, 6.588414, 16.999704], [3.650676, 2.25205, 15.769909], [5.115276, 4.600684, 15.100393], [3.650676, 7.073865, 14.58612], [5.104239, 0.664795, 13.862034], [3.650676, 3.078794, 13.041358], [5.092182, 5.572055, 12.428166], [3.650676, 8.010224, 11.785825], [5.108735, 1.654367, 10.977896], [3.650676, 4.086806, 10.355885], [5.137557, 6.587072, 9.727854], [3.650676, 9.034521, 8.899461], [5.110782, 2.637375, 8.187635], [3.650676, 5.121355, 7.676761], [5.101698, 7.489466, 6.992285], [3.650676, 3.135863, 5.774121], [6.56608, 8.969668, 17.647592], [8.025157, 2.676202, 18.16987], [6.567783, 5.023297, 18.881736], [8.025157, 7.466972, 19.705554], [6.568283, 1.178381, 20.357626], [8.025157, 3.603171, 20.95905], [6.567076, 6.01045, 21.725158], [8.025157, 8.437485, 22.42292], [6.567268, 1.270641, 0.336965], [8.025157, 3.696864, 1.025645], [6.565727, 6.10399, 1.788811], [8.025157, 8.53418, 2.404709], [6.564916, 2.249932, 3.048208], [8.025157, 4.690608, 3.872207], [6.567596, 7.048986, 4.564596], [8.025157, 0.743433, 5.109978], [8.025157, 6.59807, 16.999151], [6.56361, 2.212049, 15.747064], [8.025157, 4.590072, 15.126918], [6.566702, 7.069344, 14.578351], [8.025157, 0.660001, 13.853323], [6.565842, 3.090176, 13.041453], [8.025157, 5.591374, 12.413292], [6.582599, 8.007295, 11.759667], [8.025157, 1.693414, 10.981383], [6.580922, 4.127696, 10.353883], [8.025157, 6.571712, 9.710398], [6.583799, 8.983438, 8.933851], [8.025157, 2.571279, 8.148312], [6.574305, 5.107442, 7.685289], [8.025157, 7.461853, 7.002153], [6.564303, 3.120883, 5.756917]]}, "relaxed_by_dft_angstrom": {"symbols": ["Au", "Au", "Au", "Au", "Au", "Au", "Au", "Au", "Au", "Au", "Au", "Au", "Au", "Au", "Au", "Au", "Au", "Au", "Au", "Au", "Au", "Au", "Au", "Au", "Au", "Au", "Au", "Au", "Au", "Au", "Au", "Au", "Au", "Au", "Au", "Au", "Au", "Au", "Au", "Au", "Au", "Au", "Au", "Au", "Au", "Au", "Au", "Au", "Au", "Au", "Au", "Au", "Au", "Au", "Au", "Au", "Au", "Au", "Au", "Au", "Au", "Au", "Au", "Au", "Au", "Au", "Au", "Au", "Au", "Au", "Au", "Au", "Au", "Au", "Au", "Au", "Au", "Au", "Au", "Au", "Au", "Au", "Au", "Au", "Au", "Au", "Au", "Au", "Au", "Au", "Hf", "Au", "Au", "Au", "Au", "Au"], "cell": [[8.748961, 0.0, 0.0], [0.0, 8.748961, 0.0], [0.0, 0.874896, 22.723757]], "positions": [[0.736474, 8.969514, 17.641861], [2.18693, 2.670375, 18.193523], [0.733289, 5.021627, 18.8907], [2.189292, 7.466082, 19.704508], [0.73282, 1.173356, 20.359877], [2.191612, 3.600797, 20.967297], [0.732942, 6.008717, 21.727124], [2.192925, 8.437237, 22.418694], [0.734684, 1.275378, 0.335754], [2.196021, 3.704999, 1.02604], [0.73584, 6.105223, 1.784843], [2.192859, 8.539884, 2.392174], [0.736524, 2.254637, 3.045675], [2.192419, 4.695495, 3.875669], [0.732169, 7.050062, 4.55386], [2.19594, 0.749759, 5.102906], [2.195434, 6.581902, 17.007595], [0.739066, 2.226922, 15.756482], [2.191439, 4.606409, 15.0902], [0.736492, 7.071777, 14.59276], [2.19413, 0.667862, 13.870695], [0.730328, 3.083736, 13.043046], [2.206162, 5.569895, 12.417908], [0.720283, 8.008392, 11.773016], [2.190885, 1.643748, 10.976703], [0.720514, 4.122038, 10.358894], [2.165031, 6.598139, 9.726222], [0.722924, 8.986657, 8.91884], [2.189311, 2.63793, 8.184758], [0.728133, 5.100551, 7.696407], [2.200518, 7.48019, 6.97992], [0.741518, 3.12576, 5.752877], [3.650676, 8.970063, 17.647857], [5.114422, 2.670375, 18.193523], [3.650676, 5.016702, 18.894402], [5.11206, 7.466082, 19.704508], [3.650676, 1.175529, 20.359697], [5.109741, 3.600797, 20.967297], [3.650676, 6.014949, 21.72337], [5.108427, 8.437237, 22.418694], [3.650676, 1.276344, 0.337773], [5.105332, 3.704999, 1.02604], [3.650676, 6.109277, 1.794914], [5.108494, 8.539884, 2.392174], [3.650676, 2.255645, 3.05309], [5.108934, 4.695495, 3.875669], [3.650676, 7.047751, 4.565159], [5.105412, 0.749759, 5.102906], [5.105918, 6.581902, 17.007595], [3.650676, 2.250336, 15.777193], [5.109913, 4.606409, 15.0902], [3.650676, 7.079324, 14.59423], [5.107223, 0.667862, 13.870695], [3.650676, 3.072117, 13.043468], [5.095191, 5.569895, 12.417908], [3.650676, 8.004122, 11.801427], [5.110468, 1.643748, 10.976703], [3.650676, 4.075948, 10.361864], [5.136322, 6.598139, 9.726222], [3.650676, 9.038203, 8.888492], [5.112042, 2.63793, 8.184758], [3.650676, 5.112442, 7.686512], [5.100835, 7.48019, 6.97992], [3.650676, 3.134384, 5.770282], [6.564879, 8.969514, 17.641861], [8.025157, 2.670126, 18.180099], [6.568064, 5.021627, 18.8907], [8.025157, 7.467738, 19.703238], [6.568533, 1.173356, 20.359877], [8.025157, 3.599684, 20.960506], [6.568411, 6.008717, 21.727124], [8.025157, 8.435364, 22.421801], [6.566669, 1.275378, 0.335754], [8.025157, 3.698488, 1.025555], [6.565513, 6.105223, 1.784843], [8.025157, 8.53945, 2.39402], [6.564829, 2.254637, 3.045675], [8.025157, 4.690616, 3.870796], [6.569184, 7.050062, 4.55386], [8.025157, 0.747735, 5.10517], [8.025157, 6.590714, 17.007909], [6.562287, 2.226922, 15.756482], [8.025157, 4.597681, 15.114967], [6.564861, 7.071777, 14.59276], [8.025157, 0.656157, 13.871448], [6.571025, 3.083736, 13.043046], [8.025157, 5.598737, 12.410428], [6.581069, 8.008392, 11.773016], [8.025157, 1.687908, 10.97195], [6.580839, 4.122038, 10.358894], [8.025157, 6.583456, 9.704798], [6.578429, 8.986657, 8.91884], [8.025157, 2.550959, 8.124899], [6.57322, 5.100551, 7.696407], [8.025157, 7.463634, 6.986653], [6.559835, 3.12576, 5.752877]]}}, {"cell": "clean Σ11(113) tilt boundary", "k_mesh": [4, 4, 2], "energy_eV": -1263695.1050534805, "stress_GPa": [[1.6013, 0.0228, -0.0602], [0.0228, 1.009, -0.0839], [-0.0602, -0.0839, 0.1366]], "total_site_moment_bohr_magnetons": 0.0, "start_made_by": "relaxation in the learned potential PET-OMat", "start_angstrom": {"symbols": ["Au", "Au", "Au", "Au", "Au", "Au", "Au", "Au", "Au", "Au", "Au", "Au", "Au", "Au", "Au", "Au", "Au", "Au", "Au", "Au", "Au", "Au", "Au", "Au", "Au", "Au", "Au", "Au", "Au", "Au", "Au", "Au", "Au", "Au", "Au", "Au", "Au", "Au", "Au", "Au", "Au", "Au", "Au", "Au", "Au", "Au", "Au", "Au", "Au", "Au", "Au", "Au", "Au", "Au", "Au", "Au", "Au", "Au", "Au", "Au", "Au", "Au", "Au", "Au", "Au", "Au", "Au", "Au", "Au", "Au", "Au", "Au", "Au", "Au", "Au", "Au", "Au", "Au", "Au", "Au", "Au", "Au", "Au", "Au", "Au", "Au", "Au", "Au", "Au", "Au", "Au", "Au", "Au", "Au", "Au", "Au"], "cell": [[8.748961, 0.0, -0.0], [0.0, 9.672341, 0.0], [-1.45816, 0.322411, 20.203903]], "positions": [[1.474496, 0.889188, 15.903014], [1.472455, 3.501271, 17.052538], [0.012107, 1.27836, 18.371809], [0.009896, 3.880504, 19.562474], [2.925532, 1.340649, 0.649553], [2.923322, 3.942793, 1.840217], [1.462973, 1.719882, 3.159488], [1.460933, 4.331966, 4.309012], [0.013176, 3.117841, 14.535569], [1.46879, 0.89803, 13.159774], [1.469209, 3.515287, 12.022887], [0.009664, 1.307419, 10.686783], [2.925765, 3.913735, 9.525243], [1.46622, 1.705866, 8.18914], [1.466639, 4.323123, 7.052253], [2.922253, 2.103312, 5.676458], [2.932656, 5.725358, 15.903014], [2.930615, 8.337442, 17.052538], [1.470267, 6.114531, 18.371809], [1.468057, 8.716675, 19.562474], [4.383692, 6.17682, 0.649553], [4.381482, 8.778964, 1.840217], [2.921134, 6.556053, 3.159488], [2.919093, 9.168136, 4.309012], [1.471336, 7.954012, 14.535569], [2.92695, 5.734201, 13.159774], [2.927369, 8.351458, 12.022887], [1.467824, 6.143589, 10.686783], [4.383925, 8.749905, 9.525243], [2.92438, 6.542037, 8.18914], [2.924799, 9.159294, 7.052253], [4.380413, 6.939483, 5.676458], [4.390816, 0.889188, 15.903014], [4.388776, 3.501271, 17.052538], [2.928428, 1.27836, 18.371809], [2.926217, 3.880504, 19.562474], [5.841853, 1.340649, 0.649553], [5.839642, 3.942793, 1.840217], [4.379294, 1.719882, 3.159488], [4.377253, 4.331966, 4.309012], [2.929496, 3.117841, 14.535569], [4.38511, 0.89803, 13.159774], [4.385529, 3.515287, 12.022887], [2.925984, 1.307419, 10.686783], [5.842086, 3.913735, 9.525243], [4.382541, 1.705866, 8.18914], [4.382959, 4.323123, 7.052253], [5.838574, 2.103312, 5.676458], [5.848977, 5.725358, 15.903014], [5.846936, 8.337442, 17.052538], [4.386588, 6.114531, 18.371809], [4.384377, 8.716675, 19.562474], [7.300013, 6.17682, 0.649553], [7.297802, 8.778964, 1.840217], [5.837454, 6.556053, 3.159488], [5.835413, 9.168136, 4.309012], [4.387656, 7.954012, 14.535569], [5.84327, 5.734201, 13.159774], [5.843689, 8.351458, 12.022887], [4.384144, 6.143589, 10.686783], [7.300246, 8.749905, 9.525243], [5.840701, 6.542037, 8.18914], [5.84112, 9.159294, 7.052253], [7.296734, 6.939483, 5.676458], [7.307137, 0.889188, 15.903014], [7.305096, 3.501271, 17.052538], [5.844748, 1.27836, 18.371809], [5.842537, 3.880504, 19.562474], [0.009212, 1.340649, 0.649553], [0.007001, 3.942793, 1.840217], [7.295614, 1.719882, 3.159488], [7.293574, 4.331966, 4.309012], [5.845817, 3.117841, 14.535569], [7.301431, 0.89803, 13.159774], [7.30185, 3.515287, 12.022887], [5.842305, 1.307419, 10.686783], [0.009445, 3.913735, 9.525243], [7.298861, 1.705866, 8.18914], [7.29928, 4.323123, 7.052253], [0.005933, 2.103312, 5.676458], [0.016336, 5.725358, 15.903014], [0.014295, 8.337442, 17.052538], [7.302908, 6.114531, 18.371809], [7.300698, 8.716675, 19.562474], [1.467372, 6.17682, 0.649553], [1.465161, 8.778964, 1.840217], [0.004813, 6.556053, 3.159488], [0.002772, 9.168136, 4.309012], [7.303977, 7.954012, 14.535569], [0.010629, 5.734201, 13.159774], [0.011048, 8.351458, 12.022887], [7.300465, 6.143589, 10.686783], [1.467605, 8.749905, 9.525243], [0.00806, 6.542037, 8.18914], [0.008479, 9.159294, 7.052253], [1.464093, 6.939483, 5.676458]]}, "relaxed_by_dft_angstrom": {"symbols": ["Au", "Au", "Au", "Au", "Au", "Au", "Au", "Au", "Au", "Au", "Au", "Au", "Au", "Au", "Au", "Au", "Au", "Au", "Au", "Au", "Au", "Au", "Au", "Au", "Au", "Au", "Au", "Au", "Au", "Au", "Au", "Au", "Au", "Au", "Au", "Au", "Au", "Au", "Au", "Au", "Au", "Au", "Au", "Au", "Au", "Au", "Au", "Au", "Au", "Au", "Au", "Au", "Au", "Au", "Au", "Au", "Au", "Au", "Au", "Au", "Au", "Au", "Au", "Au", "Au", "Au", "Au", "Au", "Au", "Au", "Au", "Au", "Au", "Au", "Au", "Au", "Au", "Au", "Au", "Au", "Au", "Au", "Au", "Au", "Au", "Au", "Au", "Au", "Au", "Au", "Au", "Au", "Au", "Au", "Au", "Au"], "cell": [[8.748961, 0.0, 0.0], [0.0, 9.672341, 0.0], [-1.45816, 0.322411, 20.203903]], "positions": [[1.462733, 0.82337, 15.901835], [1.465332, 3.448402, 17.048125], [0.008065, 1.247848, 18.374719], [0.009498, 3.867455, 19.557189], [2.92593, 1.353698, 0.654838], [2.927363, 3.973306, 1.837307], [1.470097, 1.772751, 3.163901], [1.472696, 4.397784, 4.310191], [0.010022, 3.039723, 14.536268], [1.473554, 0.843399, 13.15572], [1.470501, 3.47619, 12.028495], [0.010741, 1.298794, 10.679949], [2.924688, 3.92236, 9.532078], [1.464928, 1.744964, 8.183531], [1.461875, 4.377754, 7.056307], [2.925407, 2.181431, 5.675758], [2.920893, 5.65954, 15.901835], [2.923492, 8.284573, 17.048125], [1.466226, 6.084018, 18.374719], [1.467659, 8.703626, 19.557189], [4.384091, 6.189869, 0.654838], [4.385524, 8.809476, 1.837307], [2.928257, 6.608922, 3.163901], [2.930856, 9.233954, 4.310191], [1.468182, 7.875893, 14.536268], [2.931714, 5.67957, 13.15572], [2.928662, 8.31236, 12.028495], [1.468901, 6.134964, 10.679949], [4.382848, 8.75853, 9.532078], [2.923088, 6.581134, 8.183531], [2.920035, 9.213925, 7.056307], [4.383567, 7.017601, 5.675758], [4.379053, 0.82337, 15.901835], [4.381652, 3.448402, 17.048125], [2.924386, 1.247848, 18.374719], [2.925819, 3.867455, 19.557189], [5.842251, 1.353698, 0.654838], [5.843684, 3.973306, 1.837307], [4.386417, 1.772751, 3.163901], [4.389017, 4.397784, 4.310191], [2.926343, 3.039723, 14.536268], [4.389874, 0.843399, 13.15572], [4.386822, 3.47619, 12.028495], [2.927061, 1.298794, 10.679949], [5.841008, 3.92236, 9.532078], [4.381248, 1.744964, 8.183531], [4.378195, 4.377754, 7.056307], [5.841727, 2.181431, 5.675758], [5.837213, 5.65954, 15.901835], [5.839812, 8.284573, 17.048125], [4.382546, 6.084018, 18.374719], [4.383979, 8.703626, 19.557189], [7.300411, 6.189869, 0.654838], [7.301844, 8.809476, 1.837307], [5.844578, 6.608922, 3.163901], [5.847177, 9.233954, 4.310191], [4.384503, 7.875893, 14.536268], [5.848035, 5.67957, 13.15572], [5.844982, 8.31236, 12.028495], [4.385221, 6.134964, 10.679949], [7.299168, 8.75853, 9.532078], [5.839408, 6.581134, 8.183531], [5.836355, 9.213925, 7.056307], [7.299887, 7.017601, 5.675758], [7.295373, 0.82337, 15.901835], [7.297973, 3.448402, 17.048125], [5.840706, 1.247848, 18.374719], [5.842139, 3.867455, 19.557189], [0.00961, 1.353698, 0.654838], [0.011043, 3.973306, 1.837307], [7.302738, 1.772751, 3.163901], [7.305337, 4.397784, 4.310191], [5.842663, 3.039723, 14.536268], [7.306195, 0.843399, 13.15572], [7.303142, 3.47619, 12.028495], [5.843382, 1.298794, 10.679949], [0.008368, 3.92236, 9.532078], [7.297568, 1.744964, 8.183531], [7.294516, 4.377754, 7.056307], [0.009086, 2.181431, 5.675758], [0.004572, 5.65954, 15.901835], [0.007172, 8.284573, 17.048125], [7.298866, 6.084018, 18.374719], [7.300299, 8.703626, 19.557189], [1.46777, 6.189869, 0.654838], [1.469203, 8.809476, 1.837307], [0.011937, 6.608922, 3.163901], [0.014536, 9.233954, 4.310191], [7.300823, 7.875893, 14.536268], [0.015394, 5.67957, 13.15572], [0.012341, 8.31236, 12.028495], [7.301542, 6.134964, 10.679949], [1.466528, 8.75853, 9.532078], [0.006767, 6.581134, 8.183531], [0.003715, 9.213925, 7.056307], [1.467247, 7.017601, 5.675758]]}}, {"cell": "Σ11(113) tilt boundary with one Hf", "site": "in place of one Au, 0.0 Å from site 2, with like sites only 2.92 Å apart, 12 neighbours at 2.85–2.95 Å and the next at 4.12", "energy_from_the_grain_eV": -0.108, "k_mesh": [4, 4, 2], "energy_eV": -1266266.4607451593, "stress_GPa": [[1.41, 0.0338, -0.0168], [0.0338, 0.7784, -0.0796], [-0.0168, -0.0796, -0.1223]], "total_site_moment_bohr_magnetons": 0.0, "start_made_by": "relaxation in the learned potential PET-OMat", "start_angstrom": {"symbols": ["Au", "Au", "Au", "Au", "Au", "Au", "Au", "Au", "Au", "Au", "Au", "Au", "Au", "Au", "Au", "Au", "Au", "Au", "Au", "Au", "Au", "Au", "Au", "Au", "Au", "Au", "Au", "Au", "Au", "Au", "Au", "Au", "Au", "Au", "Au", "Au", "Au", "Au", "Au", "Au", "Au", "Au", "Au", "Au", "Au", "Au", "Au", "Au", "Au", "Au", "Au", "Au", "Au", "Au", "Au", "Au", "Au", "Au", "Hf", "Au", "Au", "Au", "Au", "Au", "Au", "Au", "Au", "Au", "Au", "Au", "Au", "Au", "Au", "Au", "Au", "Au", "Au", "Au", "Au", "Au", "Au", "Au", "Au", "Au", "Au", "Au", "Au", "Au", "Au", "Au", "Au", "Au", "Au", "Au", "Au", "Au"], "cell": [[8.748961, 0.0, 0.0], [0.0, 9.672341, 0.0], [-1.45816, 0.322411, 20.203903]], "positions": [[1.462108, 0.804884, 15.902839], [1.463145, 3.433863, 17.064951], [0.007757, 1.246956, 18.382203], [0.006133, 3.872387, 19.566186], [2.923867, 1.366897, 0.658751], [2.927352, 3.989852, 1.842679], [1.468115, 1.794459, 3.16555], [1.474126, 4.419165, 4.313947], [0.012438, 3.014834, 14.55045], [1.474937, 0.81238, 13.152414], [1.474087, 3.453344, 12.031925], [0.031651, 1.322864, 10.669513], [2.92936, 3.941574, 9.53137], [1.472259, 1.758941, 8.16488], [1.463978, 4.406714, 7.060132], [2.927821, 2.204898, 5.675764], [2.912915, 5.651704, 15.916127], [2.917964, 8.273371, 17.063412], [1.466457, 6.080038, 18.390277], [1.46966, 8.712905, 19.576804], [4.385771, 6.20189, 0.660558], [4.388219, 8.826935, 1.844818], [2.929086, 6.627816, 3.166835], [2.922703, 9.256205, 4.302977], [1.46669, 7.846841, 14.544075], [2.92046, 5.634345, 13.170528], [2.957681, 8.287212, 12.029559], [1.472527, 6.136323, 10.688292], [4.398318, 8.767789, 9.552613], [2.927745, 6.603959, 8.193613], [2.925885, 9.233871, 7.049768], [4.37951, 7.041017, 5.674785], [4.368324, 0.803821, 15.915449], [4.376863, 3.439535, 17.049043], [2.924511, 1.24753, 18.382059], [2.92858, 3.872407, 19.566472], [5.842115, 1.368291, 0.659979], [5.845596, 3.991427, 1.842413], [4.38489, 1.79545, 3.166933], [4.390906, 4.420384, 4.315188], [2.921438, 3.015347, 14.548825], [4.402991, 0.793657, 13.153422], [4.395412, 3.456248, 12.043116], [2.916473, 1.323421, 10.669886], [5.846408, 3.935232, 9.536603], [4.388925, 1.763846, 8.189478], [4.375981, 4.395282, 7.061748], [5.842056, 2.207268, 5.679942], [5.833139, 5.643911, 15.913068], [5.839494, 8.277519, 17.058317], [4.381202, 6.083956, 18.37696], [4.384154, 8.709879, 19.562003], [7.300613, 6.202327, 0.656036], [7.298552, 8.827071, 1.839644], [5.8463, 6.630098, 3.166566], [5.842522, 9.256049, 4.313729], [4.401234, 7.864296, 14.510376], [5.849741, 5.685186, 13.168417], [5.847235, 8.292752, 12.021454], [4.40711, 6.150339, 10.701925], [7.292474, 8.76719, 9.553676], [5.841643, 6.594439, 8.151839], [5.845228, 9.242635, 7.055966], [7.305908, 7.041269, 5.675924], [7.304731, 0.803656, 15.915643], [7.297445, 3.438731, 17.049796], [5.840449, 1.251459, 18.378628], [5.842253, 3.876211, 19.558632], [0.004747, 1.368519, 0.65983], [0.009735, 3.991451, 1.843374], [7.299924, 1.79625, 3.170544], [7.305063, 4.422146, 4.315865], [5.840891, 3.000646, 14.551454], [7.295784, 0.793457, 13.154029], [7.301821, 3.457448, 12.04489], [5.848434, 1.278435, 10.700696], [0.013612, 3.941134, 9.53198], [7.304082, 1.764212, 8.189219], [7.300889, 4.395487, 7.061982], [0.010135, 2.206038, 5.67743], [0.003145, 5.65168, 15.917801], [0.011994, 8.273373, 17.064308], [7.299997, 6.083467, 18.378019], [7.299785, 8.710264, 19.561635], [1.466464, 6.202069, 0.661117], [1.463095, 8.825888, 1.839059], [0.012404, 6.629715, 3.168064], [0.009134, 9.258111, 4.30694], [7.280804, 7.862862, 14.509841], [0.035258, 5.633788, 13.172317], [-0.012885, 8.28672, 12.030864], [7.286071, 6.150542, 10.704226], [1.47205, 8.772247, 9.533293], [0.006982, 6.603157, 8.195906], [0.015371, 9.232678, 7.052836], [1.467875, 7.039465, 5.68076]]}, "relaxed_by_dft_angstrom": {"symbols": ["Au", "Au", "Au", "Au", "Au", "Au", "Au", "Au", "Au", "Au", "Au", "Au", "Au", "Au", "Au", "Au", "Au", "Au", "Au", "Au", "Au", "Au", "Au", "Au", "Au", "Au", "Au", "Au", "Au", "Au", "Au", "Au", "Au", "Au", "Au", "Au", "Au", "Au", "Au", "Au", "Au", "Au", "Au", "Au", "Au", "Au", "Au", "Au", "Au", "Au", "Au", "Au", "Au", "Au", "Au", "Au", "Au", "Au", "Hf", "Au", "Au", "Au", "Au", "Au", "Au", "Au", "Au", "Au", "Au", "Au", "Au", "Au", "Au", "Au", "Au", "Au", "Au", "Au", "Au", "Au", "Au", "Au", "Au", "Au", "Au", "Au", "Au", "Au", "Au", "Au", "Au", "Au", "Au", "Au", "Au", "Au"], "cell": [[8.748961, 0.0, 0.0], [0.0, 9.672341, 0.0], [-1.45816, 0.322411, 20.203903]], "positions": [[1.463625, 0.81302, 15.908495], [1.464788, 3.436259, 17.063784], [0.005106, 1.244815, 18.381629], [0.003942, 3.867811, 19.566838], [2.923491, 1.363873, 0.658365], [2.924487, 3.9854, 1.849383], [1.468701, 1.796102, 3.170552], [1.47082, 4.429611, 4.318884], [0.021088, 3.041336, 14.545841], [1.475616, 0.823394, 13.159227], [1.473641, 3.457297, 12.029884], [0.028705, 1.307808, 10.676372], [2.926016, 3.921609, 9.532376], [1.469261, 1.738241, 8.168297], [1.4678, 4.392869, 7.064973], [2.928578, 2.19907, 5.676741], [2.916428, 5.659118, 15.920391], [2.919155, 8.276064, 17.071512], [1.463307, 6.074372, 18.39207], [1.466353, 8.709131, 19.579985], [4.381003, 6.198087, 0.661237], [4.389417, 8.827545, 1.843926], [2.926078, 6.634866, 3.165157], [2.931352, 9.260381, 4.298822], [1.468148, 7.862885, 14.554434], [2.916475, 5.649269, 13.17023], [2.95452, 8.295125, 12.024903], [1.471279, 6.128578, 10.681805], [4.397713, 8.750186, 9.543891], [2.930439, 6.590824, 8.189632], [2.926318, 9.225197, 7.04703], [4.386465, 7.039921, 5.672963], [4.368861, 0.816928, 15.917184], [4.379549, 3.442094, 17.057276], [2.924229, 1.2455, 18.384851], [2.92575, 3.868858, 19.571935], [5.844454, 1.364477, 0.657298], [5.842986, 3.99162, 1.842339], [4.387641, 1.800408, 3.164461], [4.388135, 4.428495, 4.31598], [2.919583, 3.04274, 14.546744], [4.397817, 0.807896, 13.157769], [4.397128, 3.462795, 12.038258], [2.916615, 1.307244, 10.674644], [5.844932, 3.926456, 9.534726], [4.38479, 1.755906, 8.191964], [4.377296, 4.385881, 7.063984], [5.843614, 2.212925, 5.676347], [5.835285, 5.646439, 15.908475], [5.835856, 8.276348, 17.05314], [4.379562, 6.08055, 18.378388], [4.38407, 8.701437, 19.56501], [7.301882, 6.19221, 0.656295], [7.300374, 8.825179, 1.835092], [5.845621, 6.633847, 3.161135], [5.850498, 9.260921, 4.310217], [4.402658, 7.8865, 14.509777], [5.852584, 5.700053, 13.170703], [5.845813, 8.303309, 12.020504], [4.403416, 6.141711, 10.703639], [7.298293, 8.752601, 9.550252], [5.844271, 6.588718, 8.147527], [5.842473, 9.246478, 7.058698], [7.303729, 7.039897, 5.672922], [7.305131, 0.814857, 15.916428], [7.299816, 3.442386, 17.048137], [5.840155, 1.246299, 18.380453], [5.842479, 3.871635, 19.560662], [0.007359, 1.363394, 0.658772], [0.011901, 3.98798, 1.8465], [7.300828, 1.804181, 3.164246], [7.302984, 4.427209, 4.317782], [5.842142, 3.005134, 14.545896], [7.300016, 0.809162, 13.155556], [7.295956, 3.461553, 12.039921], [5.844305, 1.266858, 10.700639], [0.01216, 3.921039, 9.535125], [7.301947, 1.75332, 8.194906], [7.306724, 4.383418, 7.063735], [0.012213, 2.20049, 5.677354], [0.007301, 5.660419, 15.916186], [0.009969, 8.275662, 17.070983], [7.298219, 6.08052, 18.375326], [7.295813, 8.701854, 19.559037], [1.46643, 6.196517, 0.66088], [1.464101, 8.826532, 1.836042], [0.011641, 6.632865, 3.164636], [0.008486, 9.261125, 4.300409], [7.276383, 7.890318, 14.516823], [0.034279, 5.648234, 13.166699], [-0.010639, 8.293514, 12.036134], [7.287444, 6.144274, 10.700373], [1.470472, 8.757713, 9.52943], [0.008906, 6.588272, 8.188541], [0.011448, 9.225471, 7.049454], [1.470034, 7.046906, 5.681807]]}}, {"cell": "Σ11(113) tilt boundary with one Hf", "site": "in place of one Au, 0.0 Å from site 3, with like sites only 2.92 Å apart, 12 neighbours at 2.89–2.97 Å and the next at 4.14", "energy_from_the_grain_eV": -0.029, "k_mesh": [4, 4, 2], "energy_eV": -1266266.381580459, "stress_GPa": [[1.4454, 0.0248, -0.0091], [0.0248, 0.8102, -0.0553], [-0.0091, -0.0553, -0.1449]], "total_site_moment_bohr_magnetons": 0.0, "start_made_by": "relaxation in the learned potential PET-OMat", "start_angstrom": {"symbols": ["Au", "Au", "Au", "Au", "Au", "Au", "Au", "Au", "Au", "Au", "Au", "Au", "Au", "Au", "Au", "Au", "Au", "Au", "Au", "Au", "Au", "Au", "Au", "Au", "Au", "Au", "Au", "Au", "Au", "Au", "Au", "Hf", "Au", "Au", "Au", "Au", "Au", "Au", "Au", "Au", "Au", "Au", "Au", "Au", "Au", "Au", "Au", "Au", "Au", "Au", "Au", "Au", "Au", "Au", "Au", "Au", "Au", "Au", "Au", "Au", "Au", "Au", "Au", "Au", "Au", "Au", "Au", "Au", "Au", "Au", "Au", "Au", "Au", "Au", "Au", "Au", "Au", "Au", "Au", "Au", "Au", "Au", "Au", "Au", "Au", "Au", "Au", "Au", "Au", "Au", "Au", "Au", "Au", "Au", "Au", "Au"], "cell": [[8.748961, 0.0, 0.0], [0.0, 9.672341, 0.0], [-1.45816, 0.322411, 20.203903]], "positions": [[1.468956, 0.816088, 15.908335], [1.46612, 3.440721, 17.055124], [0.010259, 1.246, 18.377386], [0.009705, 3.86872, 19.558784], [2.922304, 1.362032, 0.656914], [2.926192, 3.982366, 1.842499], [1.47042, 1.784388, 3.161816], [1.459964, 4.393759, 4.312842], [0.008729, 3.032901, 14.545899], [1.469387, 0.842253, 13.163503], [1.471991, 3.476592, 12.038427], [0.011738, 1.300142, 10.686009], [2.925818, 3.930336, 9.535763], [1.466134, 1.756407, 8.19585], [1.452832, 4.373772, 7.064245], [2.928441, 2.195356, 5.680158], [2.917326, 5.654949, 15.906631], [2.92729, 8.279019, 17.053624], [1.470048, 6.081808, 18.383612], [1.46865, 8.706536, 19.559924], [4.38605, 6.186176, 0.657286], [4.38614, 8.822357, 1.813914], [2.938588, 6.622182, 3.190583], [2.951631, 9.232659, 4.320561], [1.468933, 7.872503, 14.541793], [2.935269, 5.679142, 13.161955], [2.92634, 8.314357, 12.035768], [1.470298, 6.142725, 10.69709], [4.385131, 8.768323, 9.566193], [2.935478, 6.593165, 8.166757], [2.942028, 9.212714, 7.059065], [4.384721, 7.051978, 5.678749], [4.383259, 0.816709, 15.904917], [4.380335, 3.441869, 17.050444], [2.928227, 1.245474, 18.379397], [2.927261, 3.865015, 19.561347], [5.846652, 1.361487, 0.656768], [5.846279, 3.982232, 1.842859], [4.385589, 1.791316, 3.160267], [4.387311, 4.447756, 4.326114], [2.924549, 3.036601, 14.541359], [4.387168, 0.844794, 13.15865], [4.387938, 3.474551, 12.033175], [2.923833, 1.306052, 10.686533], [5.846081, 3.930804, 9.534685], [4.382532, 1.763471, 8.195437], [4.381528, 4.42527, 7.046096], [5.836426, 2.196965, 5.679359], [5.83007, 5.652328, 15.899178], [5.842356, 8.277459, 17.053067], [4.383586, 6.08136, 18.376168], [4.390195, 8.705032, 19.559469], [7.302497, 6.197501, 0.649812], [7.303122, 8.813981, 1.845628], [5.834683, 6.623146, 3.189806], [5.825211, 9.234134, 4.318481], [4.385669, 7.875571, 14.539648], [5.849344, 5.67931, 13.156553], [5.848032, 8.313905, 12.035362], [4.386994, 6.129519, 10.686011], [7.301373, 8.761543, 9.532256], [5.831277, 6.593032, 8.165128], [5.814992, 9.212417, 7.056925], [7.263365, 7.027278, 5.679212], [7.299577, 0.814266, 15.906137], [7.295503, 3.440976, 17.050974], [5.844734, 1.244889, 18.376163], [5.841917, 3.867739, 19.557077], [0.009958, 1.35691, 0.658602], [0.010551, 3.99201, 1.827078], [7.302325, 1.785088, 3.162077], [7.316518, 4.395856, 4.313943], [5.84071, 3.035807, 14.539543], [7.304227, 0.841267, 13.162559], [7.304309, 3.476029, 12.037209], [5.848354, 1.30604, 10.685741], [0.011715, 3.941089, 9.555845], [7.298936, 1.754842, 8.195516], [7.312283, 4.3722, 7.065188], [0.008177, 2.176803, 5.680815], [0.007263, 5.652179, 15.917598], [0.011244, 8.279314, 17.054719], [7.297035, 6.080301, 18.366479], [7.303659, 8.704553, 19.561784], [1.467454, 6.197695, 0.650345], [1.469602, 8.813707, 1.846423], [0.013124, 6.616953, 3.172485], [0.013909, 9.24858, 4.312083], [7.301645, 7.869038, 14.542597], [0.016635, 5.673066, 13.177145], [0.012858, 8.310195, 12.035601], [7.306388, 6.143708, 10.693654], [1.467272, 8.761149, 9.533873], [0.009493, 6.588351, 8.1846], [0.00476, 9.228466, 7.063897], [1.503506, 7.026228, 5.68113]]}, "relaxed_by_dft_angstrom": {"symbols": ["Au", "Au", "Au", "Au", "Au", "Au", "Au", "Au", "Au", "Au", "Au", "Au", "Au", "Au", "Au", "Au", "Au", "Au", "Au", "Au", "Au", "Au", "Au", "Au", "Au", "Au", "Au", "Au", "Au", "Au", "Au", "Hf", "Au", "Au", "Au", "Au", "Au", "Au", "Au", "Au", "Au", "Au", "Au", "Au", "Au", "Au", "Au", "Au", "Au", "Au", "Au", "Au", "Au", "Au", "Au", "Au", "Au", "Au", "Au", "Au", "Au", "Au", "Au", "Au", "Au", "Au", "Au", "Au", "Au", "Au", "Au", "Au", "Au", "Au", "Au", "Au", "Au", "Au", "Au", "Au", "Au", "Au", "Au", "Au", "Au", "Au", "Au", "Au", "Au", "Au", "Au", "Au", "Au", "Au", "Au", "Au"], "cell": [[8.748961, 0.0, 0.0], [0.0, 9.672341, 0.0], [-1.45816, 0.322411, 20.203903]], "positions": [[1.467482, 0.817941, 15.908733], [1.465043, 3.43864, 17.057286], [0.007084, 1.243497, 18.382921], [0.007597, 3.872581, 19.559231], [2.923443, 1.36152, 0.658472], [2.927984, 3.980401, 1.839874], [1.471959, 1.79544, 3.162195], [1.463311, 4.407818, 4.313355], [0.010583, 3.035384, 14.546116], [1.466892, 0.84041, 13.160271], [1.46937, 3.477666, 12.038034], [0.011883, 1.305533, 10.681935], [2.926033, 3.927698, 9.537262], [1.47041, 1.764115, 8.193337], [1.451231, 4.383394, 7.063514], [2.93046, 2.186334, 5.679043], [2.919233, 5.648481, 15.909633], [2.925769, 8.275438, 17.051829], [1.46824, 6.083289, 18.380491], [1.467836, 8.705466, 19.562533], [4.388508, 6.179764, 0.652712], [4.386727, 8.814745, 1.815785], [2.942422, 6.622825, 3.18052], [2.949349, 9.225462, 4.322219], [1.467678, 7.877917, 14.542726], [2.932337, 5.678886, 13.164419], [2.92629, 8.313091, 12.036291], [1.471187, 6.14461, 10.698865], [4.382987, 8.766176, 9.56486], [2.932726, 6.594759, 8.172023], [2.943666, 9.205546, 7.056081], [4.383679, 7.011893, 5.680891], [4.382474, 0.815917, 15.906923], [4.382935, 3.437207, 17.056155], [2.923906, 1.240854, 18.378402], [2.925612, 3.861432, 19.556368], [5.846675, 1.359639, 0.652652], [5.846736, 3.977994, 1.838753], [4.38786, 1.777735, 3.159811], [4.392307, 4.426456, 4.320485], [2.926033, 3.03266, 14.540859], [4.388081, 0.838475, 13.160509], [4.388166, 3.471622, 12.039546], [2.923348, 1.307243, 10.691819], [5.843054, 3.927869, 9.53779], [4.382942, 1.753638, 8.195829], [4.379276, 4.40873, 7.049467], [5.839761, 2.187861, 5.680429], [5.829148, 5.648064, 15.900498], [5.840862, 8.279181, 17.050187], [4.384204, 6.081558, 18.375444], [4.38596, 8.705935, 19.558654], [7.300623, 6.201783, 0.645289], [7.304829, 8.821784, 1.842229], [5.837071, 6.622106, 3.186268], [5.827852, 9.22473, 4.321525], [4.38443, 7.870282, 14.540092], [5.853094, 5.678882, 13.157871], [5.844721, 8.312817, 12.032501], [4.383592, 6.125491, 10.690836], [7.302748, 8.768324, 9.534821], [5.827936, 6.595992, 8.178085], [5.820631, 9.207103, 7.055265], [7.271052, 7.028544, 5.686711], [7.29832, 0.815678, 15.905941], [7.297034, 3.439531, 17.053137], [5.845121, 1.243483, 18.379599], [5.844239, 3.870663, 19.55784], [0.011036, 1.363279, 0.662467], [0.011323, 4.003267, 1.828381], [7.299674, 1.794241, 3.163553], [7.320331, 4.40705, 4.314567], [5.842587, 3.033963, 14.540707], [7.305456, 0.840159, 13.157814], [7.30625, 3.475356, 12.036429], [5.846883, 1.306457, 10.686646], [0.01072, 3.948683, 9.551151], [7.299445, 1.764484, 8.194064], [7.306585, 4.385097, 7.064631], [0.010673, 2.186212, 5.680628], [0.009562, 5.650246, 15.916486], [0.009881, 8.280659, 17.051508], [7.296154, 6.082751, 18.359364], [7.301795, 8.701857, 19.560756], [1.470498, 6.200573, 0.644616], [1.468423, 8.819819, 1.844388], [0.011927, 6.629663, 3.163377], [0.012766, 9.264928, 4.310711], [7.301418, 7.873562, 14.542408], [0.016541, 5.672668, 13.177226], [0.011017, 8.306463, 12.035458], [7.301662, 6.1439, 10.69759], [1.465872, 8.768699, 9.536533], [0.008666, 6.59883, 8.192709], [0.009589, 9.241765, 7.063742], [1.497525, 7.026988, 5.676088]]}}, {"cell": "Σ11(113) tilt boundary with one Hf", "site": "in place of one Au, 0.0 Å from site 4, with like sites only 2.86 Å apart, 12 neighbours at 2.87–2.93 Å and the next at 4.08", "energy_from_the_grain_eV": -0.028, "k_mesh": [4, 4, 2], "energy_eV": -1266266.3806841297, "stress_GPa": [[1.3691, 0.0344, -0.0188], [0.0344, 0.7952, -0.0615], [-0.0188, -0.0615, -0.1013]], "total_site_moment_bohr_magnetons": 0.0, "start_made_by": "relaxation in the learned potential PET-OMat", "start_angstrom": {"symbols": ["Au", "Au", "Au", "Au", "Au", "Au", "Au", "Au", "Au", "Au", "Au", "Au", "Hf", "Au", "Au", "Au", "Au", "Au", "Au", "Au", "Au", "Au", "Au", "Au", "Au", "Au", "Au", "Au", "Au", "Au", "Au", "Au", "Au", "Au", "Au", "Au", "Au", "Au", "Au", "Au", "Au", "Au", "Au", "Au", "Au", "Au", "Au", "Au", "Au", "Au", "Au", "Au", "Au", "Au", "Au", "Au", "Au", "Au", "Au", "Au", "Au", "Au", "Au", "Au", "Au", "Au", "Au", "Au", "Au", "Au", "Au", "Au", "Au", "Au", "Au", "Au", "Au", "Au", "Au", "Au", "Au", "Au", "Au", "Au", "Au", "Au", "Au", "Au", "Au", "Au", "Au", "Au", "Au", "Au", "Au", "Au"], "cell": [[8.748961, 0.0, 0.0], [0.0, 9.672341, 0.0], [-1.45816, 0.322411, 20.203903]], "positions": [[1.459771, 0.802307, 15.908028], [1.463748, 3.432185, 17.056575], [0.010769, 1.238609, 18.38391], [0.008858, 3.867247, 19.566252], [2.92463, 1.363056, 0.658473], [2.927857, 3.991799, 1.834504], [1.464404, 1.801852, 3.162256], [1.468414, 4.437422, 4.305318], [0.008881, 3.023637, 14.551875], [1.473541, 0.823203, 13.165293], [1.486811, 3.463483, 12.003915], [-0.000591, 1.271436, 10.699264], [2.929496, 3.930576, 9.515422], [1.490067, 1.785782, 8.202593], [1.463204, 4.411489, 7.078083], [2.925203, 2.225987, 5.641922], [2.916336, 5.64164, 15.911376], [2.923454, 8.269494, 17.052052], [1.466948, 6.074151, 18.380673], [1.469178, 8.702166, 19.560331], [4.384319, 6.197894, 0.659679], [4.382513, 8.825535, 1.839588], [2.928342, 6.638808, 3.164736], [2.925158, 9.266439, 4.31108], [1.466004, 7.852315, 14.540773], [2.935642, 5.655469, 13.177104], [2.930799, 8.289568, 12.036157], [1.484289, 6.106913, 10.669263], [4.383617, 8.76716, 9.540055], [2.928245, 6.582316, 8.197808], [2.928497, 9.251861, 7.056593], [4.382584, 7.060518, 5.680655], [4.382408, 0.801524, 15.909278], [4.377484, 3.431591, 17.051054], [2.924201, 1.239268, 18.377605], [2.927907, 3.865507, 19.561294], [5.838858, 1.361366, 0.660122], [5.846998, 3.989406, 1.841317], [4.387312, 1.801896, 3.1621], [4.391361, 4.437738, 4.307471], [2.923395, 3.008657, 14.542232], [4.38918, 0.824599, 13.166113], [4.375676, 3.464083, 12.002251], [2.930912, 1.327091, 10.684696], [5.817967, 3.914759, 9.537178], [4.367585, 1.785847, 8.204183], [4.389847, 4.41244, 7.078953], [5.835652, 2.209756, 5.684708], [5.83372, 5.635984, 15.90504], [5.8367, 8.261286, 17.057499], [4.381881, 6.075969, 18.380539], [4.384039, 8.701779, 19.563592], [7.300595, 6.197529, 0.660193], [7.299717, 8.823445, 1.84314], [5.845727, 6.633667, 3.167943], [5.84137, 9.262641, 4.310672], [4.384717, 7.853355, 14.54091], [5.850922, 5.658442, 13.157185], [5.850735, 8.297421, 12.042149], [4.37854, 6.108041, 10.668464], [7.304388, 8.759912, 9.536785], [5.862864, 6.631921, 8.174639], [5.845483, 9.253646, 7.05283], [7.301628, 7.029881, 5.663167], [7.29489, 0.794381, 15.923746], [7.295619, 3.42732, 17.067285], [5.838545, 1.237547, 18.385581], [5.839216, 3.866984, 19.560038], [0.007209, 1.361515, 0.660868], [0.005477, 3.989034, 1.839938], [7.300283, 1.793404, 3.169128], [7.30399, 4.412333, 4.321255], [5.839502, 3.024523, 14.549155], [7.306155, 0.838779, 13.186234], [7.305962, 3.462772, 12.037688], [5.864049, 1.270874, 10.700396], [0.040752, 3.914516, 9.5366], [7.30308, 1.763147, 8.189365], [7.300684, 4.405441, 7.070322], [0.01446, 2.210732, 5.684836], [-0.000903, 5.635976, 15.906139], [0.009356, 8.261848, 17.056795], [7.298318, 6.074991, 18.376903], [7.30047, 8.701666, 19.5639], [1.466703, 6.198692, 0.657927], [1.467979, 8.826017, 1.839643], [0.012116, 6.633684, 3.167387], [0.009514, 9.262353, 4.311623], [7.299828, 7.853838, 14.545434], [0.01938, 5.658237, 13.158743], [0.010766, 8.296642, 12.041558], [7.306805, 6.124048, 10.681835], [1.477089, 8.766336, 9.540238], [-0.004396, 6.631886, 8.174387], [0.011251, 9.253597, 7.053815], [1.471373, 7.059723, 5.680373]]}, "relaxed_by_dft_angstrom": {"symbols": ["Au", "Au", "Au", "Au", "Au", "Au", "Au", "Au", "Au", "Au", "Au", "Au", "Hf", "Au", "Au", "Au", "Au", "Au", "Au", "Au", "Au", "Au", "Au", "Au", "Au", "Au", "Au", "Au", "Au", "Au", "Au", "Au", "Au", "Au", "Au", "Au", "Au", "Au", "Au", "Au", "Au", "Au", "Au", "Au", "Au", "Au", "Au", "Au", "Au", "Au", "Au", "Au", "Au", "Au", "Au", "Au", "Au", "Au", "Au", "Au", "Au", "Au", "Au", "Au", "Au", "Au", "Au", "Au", "Au", "Au", "Au", "Au", "Au", "Au", "Au", "Au", "Au", "Au", "Au", "Au", "Au", "Au", "Au", "Au", "Au", "Au", "Au", "Au", "Au", "Au", "Au", "Au", "Au", "Au", "Au", "Au"], "cell": [[8.748961, 0.0, 0.0], [0.0, 9.672341, 0.0], [-1.45816, 0.322411, 20.203903]], "positions": [[1.459075, 0.801356, 15.907925], [1.465342, 3.430024, 17.057515], [0.006626, 1.237996, 18.379909], [0.008089, 3.865412, 19.5688], [2.923327, 1.361475, 0.65483], [2.929047, 3.992166, 1.835099], [1.465934, 1.80374, 3.161424], [1.473256, 4.439356, 4.299829], [0.01056, 3.032081, 14.550707], [1.474994, 0.842224, 13.160842], [1.48487, 3.480186, 11.990314], [-0.001681, 1.286317, 10.691808], [2.929258, 3.936028, 9.499226], [1.484567, 1.770207, 8.204779], [1.461658, 4.391917, 7.066023], [2.92815, 2.209893, 5.644065], [2.921585, 5.642053, 15.921381], [2.925304, 8.270411, 17.055429], [1.464647, 6.072244, 18.38114], [1.465283, 8.702125, 19.559484], [4.383469, 6.202391, 0.65509], [4.38239, 8.83026, 1.839484], [2.927521, 6.644465, 3.15501], [2.927942, 9.265354, 4.317182], [1.469188, 7.861889, 14.54513], [2.933519, 5.66213, 13.194009], [2.928749, 8.300724, 12.042093], [1.484048, 6.118286, 10.682701], [4.38031, 8.758169, 9.545869], [2.927529, 6.561398, 8.200101], [2.92804, 9.231498, 7.067878], [4.382214, 7.043027, 5.680039], [4.38445, 0.802214, 15.908632], [4.377483, 3.431868, 17.053169], [2.924001, 1.236887, 18.378702], [2.925201, 3.86367, 19.56335], [5.842072, 1.36211, 0.658992], [5.844111, 3.989553, 1.83975], [4.38702, 1.802403, 3.161191], [4.386909, 4.439014, 4.304984], [2.922752, 3.009752, 14.540301], [4.388734, 0.839667, 13.162529], [4.371304, 3.479826, 11.997593], [2.930665, 1.325495, 10.6845], [5.821664, 3.925791, 9.535982], [4.371629, 1.771173, 8.203922], [4.398337, 4.393181, 7.072629], [5.842587, 2.19471, 5.682844], [5.836239, 5.636469, 15.908009], [5.838871, 8.260771, 17.055353], [4.382568, 6.076731, 18.386385], [4.385232, 8.704302, 19.566144], [7.301751, 6.194935, 0.662766], [7.298688, 8.823274, 1.847777], [5.844122, 6.636637, 3.16586], [5.839162, 9.261814, 4.316378], [4.385154, 7.861374, 14.540711], [5.847921, 5.668818, 13.162337], [5.85203, 8.317257, 12.045839], [4.376943, 6.118431, 10.682191], [7.303413, 8.760579, 9.541495], [5.861281, 6.612683, 8.180531], [5.845704, 9.227493, 7.061002], [7.302374, 7.021326, 5.664006], [7.295171, 0.798816, 15.916827], [7.297146, 3.429242, 17.071319], [5.837026, 1.23892, 18.379874], [5.836698, 3.864895, 19.561554], [0.006305, 1.358524, 0.658176], [0.00641, 3.985798, 1.836003], [7.301141, 1.791421, 3.166584], [7.305672, 4.411913, 4.312168], [5.840302, 3.03008, 14.55077], [7.30653, 0.858884, 13.177074], [7.305914, 3.478618, 12.034462], [5.859737, 1.28532, 10.692258], [0.037151, 3.927058, 9.52611], [7.302566, 1.749907, 8.185381], [7.301828, 4.386199, 7.061061], [0.015555, 2.195253, 5.681831], [0.001307, 5.636903, 15.908205], [0.007503, 8.262351, 17.058827], [7.296124, 6.074151, 18.379144], [7.29553, 8.703598, 19.566294], [1.465049, 6.200858, 0.652514], [1.469259, 8.829107, 1.841293], [0.011576, 6.63693, 3.165747], [0.014387, 9.26181, 4.315126], [7.302757, 7.862888, 14.54337], [0.019649, 5.671655, 13.161506], [0.009589, 8.319046, 12.043347], [7.305044, 6.134475, 10.688502], [1.476908, 8.758571, 9.543648], [-0.003126, 6.612567, 8.178743], [0.009113, 9.228278, 7.058861], [1.475278, 7.044552, 5.678495]]}}, {"cell": "clean Σ5(100) twist boundary", "k_mesh": [4, 4, 2], "energy_eV": -1316346.947718376, "stress_GPa": [[1.8846, -0.038, -0.0541], [-0.038, 1.7833, 0.018], [-0.0541, 0.018, 0.1908]], "total_site_moment_bohr_magnetons": 0.0, "start_made_by": "relaxation in the learned potential PET-OMat", "start_angstrom": {"symbols": ["Au", "Au", "Au", "Au", "Au", "Au", "Au", "Au", "Au", "Au", "Au", "Au", "Au", "Au", "Au", "Au", "Au", "Au", "Au", "Au", "Au", "Au", "Au", "Au", "Au", "Au", "Au", "Au", "Au", "Au", "Au", "Au", "Au", "Au", "Au", "Au", "Au", "Au", "Au", "Au", "Au", "Au", "Au", "Au", "Au", "Au", "Au", "Au", "Au", "Au", "Au", "Au", "Au", "Au", "Au", "Au", "Au", "Au", "Au", "Au", "Au", "Au", "Au", "Au", "Au", "Au", "Au", "Au", "Au", "Au", "Au", "Au", "Au", "Au", "Au", "Au", "Au", "Au", "Au", "Au", "Au", "Au", "Au", "Au", "Au", "Au", "Au", "Au", "Au", "Au", "Au", "Au", "Au", "Au", "Au", "Au", "Au", "Au", "Au", "Au"], "cell": [[8.748961, -2.91632, 0.0], [2.91632, 8.748961, 0.0], [1.749792, -0.583264, 21.268301]], "positions": [[10.52832, 2.248546, 17.20622], [4.685574, 2.324675, 16.860195], [4.673985, 5.31329, 17.206249], [7.675675, 2.337467, 17.205697], [10.43812, -0.601266, 17.205359], [11.928068, 3.802462, 19.191777], [6.127068, 3.735578, 19.197805], [9.05504, 0.870618, 19.289798], [3.24663, 0.924336, 19.188972], [3.276237, 3.7679, 19.193999], [0.018773, 0.001207, 0.010574], [10.527249, -0.582976, 21.277035], [10.520151, 2.338549, 21.267928], [2.93247, 2.913242, 0.02152], [2.925372, 5.834768, 0.012413], [1.524553, 1.449329, 2.097671], [10.176384, 1.483891, 2.09545], [10.205991, 4.327455, 2.100476], [4.397581, 4.381173, 1.99965], [7.325553, 1.516214, 2.091643], [2.9243, 3.003246, 4.083229], [3.014501, 5.853057, 4.08409], [5.776946, 2.914324, 4.083752], [8.778636, -0.061499, 4.0832], [8.767047, 2.927117, 4.429254], [2.695462, 1.97962, 14.71824], [10.855504, 3.252784, 14.71735], [4.333188, 4.31359, 14.71738], [6.668658, 2.67314, 14.717902], [9.053063, 0.868845, 15.063404], [4.685056, 2.32728, 12.633801], [4.145741, 6.396571, 12.731822], [9.364015, -1.114792, 12.734627], [8.74641, 2.862464, 12.725794], [11.046468, 1.177823, 12.729601], [9.642631, -3.206745, 10.644724], [9.058894, 0.871101, 10.633778], [2.635133, 2.047729, 10.646564], [10.817488, 3.204062, 10.642885], [4.393726, 4.380691, 10.655671], [8.767564, 2.924512, 8.655648], [2.406153, 4.073968, 8.559848], [4.706211, 2.389328, 8.563655], [4.088606, 6.366584, 8.554822], [9.30688, -1.14478, 8.557627], [10.757159, 3.272172, 6.571209], [4.399557, 4.382946, 6.226045], [6.783963, 2.578652, 6.571547], [9.119432, 0.938202, 6.572069], [2.597117, 1.999008, 6.572098], [4.695679, -0.667775, 17.20622], [10.518215, 5.240995, 16.860195], [7.590305, -0.519351, 17.206249], [1.843034, -0.578853, 17.205697], [7.521799, 5.231375, 17.205359], [6.095427, 0.886142, 19.191777], [9.043388, -2.097063, 19.197805], [6.138719, 6.703259, 19.289798], [9.079271, 3.840657, 19.188972], [9.108878, 6.684221, 19.193999], [5.851414, 2.917528, 0.010574], [7.610928, 5.249665, 21.277035], [4.68751, -0.577771, 21.267928], [8.765111, 5.829563, 0.02152], [5.841692, 0.002127, 0.012413], [7.357194, 4.36565, 2.097671], [4.343743, -1.432429, 2.09545], [4.37335, 1.411135, 2.100476], [7.313901, -1.451468, 1.99965], [4.409232, 7.348855, 2.091643], [8.756941, 5.919566, 4.083229], [5.930821, 0.020416, 4.08409], [11.609587, 5.830644, 4.083752], [5.862316, 5.771142, 4.0832], [2.934406, 0.010796, 4.429254], [8.528103, 4.89594, 14.71824], [5.022863, 0.336463, 14.71735], [7.249509, -1.519051, 14.71738], [9.584978, -3.159501, 14.717902], [6.136743, 6.701486, 15.063404], [10.517697, 5.2436, 12.633801], [7.062061, 0.56393, 12.731822], [6.447695, 4.717849, 12.734627], [2.913769, -0.053857, 12.725794], [5.213827, -1.738497, 12.729601], [6.72631, 2.625896, 10.644724], [6.142574, 6.703742, 10.633778], [8.467774, 4.96405, 10.646564], [4.984847, 0.287742, 10.642885], [7.310047, -1.45195, 10.655671], [2.934923, 0.008191, 8.655648], [5.322473, -1.758673, 8.559848], [10.538852, 5.305648, 8.563655], [7.004926, 0.533943, 8.554822], [6.39056, 4.687861, 8.557627], [4.924518, 0.355851, 6.571209], [7.315878, -1.449695, 6.226045], [3.867642, 8.411293, 6.571547], [6.203112, 6.770843, 6.572069], [8.429758, 4.915328, 6.572098]]}, "relaxed_by_dft_angstrom": {"symbols": ["Au", "Au", "Au", "Au", "Au", "Au", "Au", "Au", "Au", "Au", "Au", "Au", "Au", "Au", "Au", "Au", "Au", "Au", "Au", "Au", "Au", "Au", "Au", "Au", "Au", "Au", "Au", "Au", "Au", "Au", "Au", "Au", "Au", "Au", "Au", "Au", "Au", "Au", "Au", "Au", "Au", "Au", "Au", "Au", "Au", "Au", "Au", "Au", "Au", "Au", "Au", "Au", "Au", "Au", "Au", "Au", "Au", "Au", "Au", "Au", "Au", "Au", "Au", "Au", "Au", "Au", "Au", "Au", "Au", "Au", "Au", "Au", "Au", "Au", "Au", "Au", "Au", "Au", "Au", "Au", "Au", "Au", "Au", "Au", "Au", "Au", "Au", "Au", "Au", "Au", "Au", "Au", "Au", "Au", "Au", "Au", "Au", "Au", "Au", "Au"], "cell": [[8.748961, -2.91632, 0.0], [2.91632, 8.748961, 0.0], [1.749792, -0.583264, 21.268301]], "positions": [[10.526207, 2.264002, 17.208182], [4.684093, 2.327112, 16.847706], [4.674184, 5.304876, 17.207951], [7.659124, 2.337966, 17.210229], [10.451172, -0.59909, 17.207412], [11.932421, 3.810074, 19.191038], [6.125629, 3.748337, 19.205041], [9.05925, 0.8701, 19.289341], [3.245659, 0.915497, 19.188831], [3.271506, 3.769402, 19.191925], [0.018774, 0.001207, 0.010574], [10.532606, -0.584734, 21.27878], [10.524332, 2.340078, 21.271041], [2.928289, 2.911713, 0.018408], [2.920015, 5.836526, 0.010669], [1.5202, 1.441717, 2.098411], [10.181115, 1.48239, 2.097524], [10.206961, 4.336295, 2.100617], [4.393371, 4.381691, 2.000107], [7.326992, 1.503454, 2.084407], [2.926414, 2.98779, 4.081267], [3.001449, 5.850881, 4.082037], [5.793497, 2.913825, 4.07922], [8.778437, -0.053084, 4.081498], [8.768527, 2.92468, 4.441743], [2.686326, 1.989192, 14.716188], [10.850295, 3.246172, 14.715649], [4.344153, 4.324686, 14.715418], [6.682198, 2.663608, 14.71337], [9.05571, 0.869907, 15.075893], [4.681378, 2.329391, 12.634258], [4.146825, 6.405272, 12.732562], [9.359488, -1.122446, 12.734768], [8.755216, 2.871808, 12.718558], [11.051153, 1.176186, 12.731675], [9.642631, -3.206745, 10.644724], [9.061322, 0.867369, 10.63689], [2.629792, 2.049537, 10.64482], [10.822828, 3.202255, 10.644629], [4.391299, 4.384423, 10.652558], [8.771243, 2.922401, 8.655191], [2.401467, 4.075605, 8.557774], [4.697404, 2.379983, 8.570891], [4.093133, 6.374237, 8.554681], [9.305796, -1.153481, 8.556887], [10.766295, 3.262599, 6.573261], [4.396911, 4.381885, 6.213555], [6.770423, 2.588183, 6.576078], [9.108468, 0.927105, 6.574031], [2.602325, 2.005619, 6.5738], [4.693566, -0.652319, 17.208182], [10.516734, 5.243432, 16.847706], [7.590505, -0.527765, 17.207951], [1.826484, -0.578354, 17.210229], [7.534852, 5.233551, 17.207412], [6.09978, 0.893754, 19.191038], [9.041949, -2.084303, 19.205041], [6.142929, 6.702741, 19.289341], [9.0783, 3.831817, 19.188831], [9.104147, 6.685722, 19.191925], [5.851414, 2.917528, 0.010574], [7.616285, 5.247906, 21.27878], [4.691691, -0.576242, 21.271041], [8.760929, 5.828033, 0.018408], [5.836336, 0.003885, 0.010669], [7.352841, 4.358038, 2.098411], [4.348474, -1.433931, 2.097524], [4.374321, 1.419974, 2.100617], [7.309692, -1.450949, 2.000107], [4.410671, 7.336095, 2.084407], [8.759055, 5.90411, 4.081267], [5.917769, 0.018241, 4.082037], [11.626137, 5.830146, 4.07922], [5.862116, 5.779556, 4.081498], [2.935887, 0.008359, 4.441743], [8.518966, 4.905513, 14.716188], [5.017655, 0.329852, 14.715649], [7.260473, -1.507954, 14.715418], [9.598518, -3.169032, 14.71337], [6.139389, 6.702547, 15.075893], [10.514018, 5.245711, 12.634258], [7.063145, 0.572632, 12.732562], [6.443167, 4.710195, 12.734768], [2.922576, -0.044512, 12.718558], [5.218513, -1.740134, 12.731675], [6.72631, 2.625896, 10.644724], [6.145001, 6.700009, 10.63689], [8.462433, 4.965857, 10.64482], [4.990188, 0.285934, 10.644629], [7.307619, -1.448218, 10.652558], [2.938603, 0.00608, 8.655191], [5.317788, -1.757035, 8.557774], [10.530045, 5.296304, 8.570891], [7.009453, 0.541597, 8.554681], [6.389475, 4.67916, 8.556887], [4.933654, 0.346279, 6.573261], [7.313232, -1.450756, 6.213555], [3.854103, 8.420824, 6.576078], [6.192147, 6.759746, 6.574031], [8.434966, 4.92194, 6.5738]]}}, {"cell": "Σ5(100) twist boundary with one Hf", "site": "in place of one Au, 0.1 Å from site 3, 12 neighbours at 2.84–3.00 Å and the next at 4.07", "energy_from_the_grain_eV": -0.239, "k_mesh": [4, 4, 2], "energy_eV": -1318918.4366492499, "stress_GPa": [[1.6166, 0.0235, -0.0035], [0.0235, 1.5884, -0.0771], [-0.0035, -0.0771, 0.0996]], "total_site_moment_bohr_magnetons": 0.0, "start_made_by": "relaxation in the learned potential PET-OMat", "start_angstrom": {"symbols": ["Au", "Au", "Au", "Au", "Au", "Au", "Au", "Au", "Au", "Au", "Au", "Au", "Au", "Au", "Au", "Au", "Au", "Au", "Au", "Au", "Au", "Au", "Au", "Au", "Au", "Au", "Au", "Au", "Au", "Au", "Au", "Au", "Au", "Au", "Au", "Au", "Au", "Au", "Au", "Au", "Au", "Au", "Au", "Au", "Au", "Au", "Au", "Au", "Au", "Au", "Au", "Au", "Au", "Au", "Au", "Au", "Au", "Au", "Au", "Au", "Au", "Au", "Au", "Au", "Au", "Au", "Au", "Au", "Au", "Hf", "Au", "Au", "Au", "Au", "Au", "Au", "Au", "Au", "Au", "Au", "Au", "Au", "Au", "Au", "Au", "Au", "Au", "Au", "Au", "Au", "Au", "Au", "Au", "Au", "Au", "Au", "Au", "Au", "Au", "Au"], "cell": [[8.748961, -2.91632, 0.0], [2.91632, 8.748961, 0.0], [1.749792, -0.583264, 21.268301]], "positions": [[10.572573, 2.230523, 17.196171], [4.691382, 2.323955, 16.850242], [4.707727, 5.279235, 17.226688], [7.693646, 2.333452, 17.202849], [10.452162, -0.634699, 17.210386], [11.95471, 3.779836, 19.204648], [6.1557, 3.716126, 19.209084], [9.084038, 0.854534, 19.288073], [3.266525, 0.886632, 19.188994], [3.292121, 3.737267, 19.194556], [0.059531, -0.050609, 0.052338], [10.55882, -0.625051, 21.273094], [10.552584, 2.304468, 21.276126], [2.950743, 2.872546, 0.018276], [2.970894, 5.812026, 0.030602], [1.557851, 1.344859, 2.105808], [10.171582, 1.413208, 2.100096], [10.259603, 4.285014, 2.093753], [4.406049, 4.3568, 2.017143], [7.350948, 1.455675, 2.09779], [2.94999, 2.906099, 4.058282], [2.991241, 5.768111, 4.079786], [5.792007, 2.856497, 4.089723], [8.813666, -0.113494, 4.115612], [8.742202, 2.924156, 4.451561], [2.686171, 2.026116, 14.714055], [10.831954, 3.282671, 14.723282], [4.330272, 4.359236, 14.720624], [6.675386, 2.697817, 14.725874], [9.057621, 0.881093, 15.07958], [4.67439, 2.365888, 12.640174], [4.131741, 6.44871, 12.743834], [9.34798, -1.083853, 12.74087], [8.74019, 2.908674, 12.718917], [11.039336, 1.218865, 12.738639], [9.624471, -3.15374, 10.650683], [9.047328, 0.913894, 10.643775], [2.613961, 2.100558, 10.648973], [10.802868, 3.251227, 10.651617], [4.368619, 4.430478, 10.661485], [8.753692, 2.969915, 8.65743], [2.379293, 4.140057, 8.552786], [4.666256, 2.425721, 8.57872], [4.059366, 6.429196, 8.565153], [9.280603, -1.08597, 8.574123], [10.742037, 3.337622, 6.560425], [4.369684, 4.386538, 6.223145], [6.74212, 2.650362, 6.602201], [9.077467, 0.986273, 6.570577], [2.562235, 2.0545, 6.580013], [4.710709, -0.664371, 17.203626], [10.520499, 5.245724, 16.851093], [7.600926, -0.52795, 17.211627], [1.829058, -0.60596, 17.215762], [7.560058, 5.217851, 17.216318], [6.121739, 0.872588, 19.19063], [9.062128, -2.111626, 19.21136], [6.168075, 6.684388, 19.275503], [9.114372, 3.802233, 19.186066], [9.128577, 6.661224, 19.191129], [5.878704, 2.889652, 0.012518], [7.639179, 5.216648, 21.300735], [4.704262, -0.637403, 21.291705], [8.78809, 5.793998, 0.030339], [5.865024, -0.036116, -0.00131], [7.385591, 4.293833, 2.119483], [4.350031, -1.479647, 2.114551], [4.43158, 1.37835, 2.073945], [7.337793, -1.457372, 2.009687], [4.436004, 7.241169, 2.105355], [8.819301, 5.863351, 4.065984], [5.932456, -0.030387, 4.099133], [11.67291, 5.739018, 4.059803], [5.880377, 5.750674, 4.092668], [2.896234, -0.066845, 4.396884], [8.508279, 4.941008, 14.707598], [5.008472, 0.356388, 14.720336], [7.249871, -1.479765, 14.715345], [9.596144, -3.130397, 14.726606], [6.136516, 6.715662, 15.081605], [10.504835, 5.284479, 12.637793], [7.051579, 0.613628, 12.73756], [6.426399, 4.747849, 12.739355], [2.910644, -0.00563, 12.721993], [5.206061, -1.70065, 12.731063], [6.708807, 2.676589, 10.64797], [6.121217, 6.747914, 10.64535], [8.44166, 5.015037, 10.644554], [4.971599, 0.332529, 10.648322], [7.28487, -1.400686, 10.656308], [2.91917, 0.056245, 8.659036], [5.285006, -1.694124, 8.553241], [10.491402, 5.35015, 8.581499], [6.982143, 0.59709, 8.561849], [6.359728, 4.736046, 8.572101], [4.89619, 0.407995, 6.555166], [7.286953, -1.424997, 6.23552], [3.813294, 8.502557, 6.612728], [6.138821, 6.803855, 6.585079], [8.383639, 4.980985, 6.577148]]}, "relaxed_by_dft_angstrom": {"symbols": ["Au", "Au", "Au", "Au", "Au", "Au", "Au", "Au", "Au", "Au", "Au", "Au", "Au", "Au", "Au", "Au", "Au", "Au", "Au", "Au", "Au", "Au", "Au", "Au", "Au", "Au", "Au", "Au", "Au", "Au", "Au", "Au", "Au", "Au", "Au", "Au", "Au", "Au", "Au", "Au", "Au", "Au", "Au", "Au", "Au", "Au", "Au", "Au", "Au", "Au", "Au", "Au", "Au", "Au", "Au", "Au", "Au", "Au", "Au", "Au", "Au", "Au", "Au", "Au", "Au", "Au", "Au", "Au", "Au", "Hf", "Au", "Au", "Au", "Au", "Au", "Au", "Au", "Au", "Au", "Au", "Au", "Au", "Au", "Au", "Au", "Au", "Au", "Au", "Au", "Au", "Au", "Au", "Au", "Au", "Au", "Au", "Au", "Au", "Au", "Au"], "cell": [[8.748961, -2.91632, 0.0], [2.91632, 8.748961, 0.0], [1.749792, -0.583264, 21.268301]], "positions": [[10.56946, 2.235039, 17.194773], [4.691464, 2.325093, 16.845073], [4.702958, 5.287562, 17.221259], [7.689909, 2.327635, 17.200701], [10.454349, -0.628243, 17.203118], [11.96091, 3.779909, 19.205972], [6.151207, 3.716369, 19.204827], [9.080077, 0.854524, 19.281714], [3.270543, 0.887773, 19.185612], [3.295605, 3.739736, 19.18707], [0.064358, -0.045232, 0.049846], [10.556044, -0.617912, 21.259037], [10.548492, 2.309063, 21.266774], [2.952372, 2.874934, 0.015282], [2.968167, 5.813937, 0.044552], [1.544269, 1.37237, 2.106308], [10.161329, 1.423698, 2.091965], [10.252879, 4.298654, 2.093086], [4.409574, 4.348041, 2.01511], [7.341852, 1.453363, 2.091268], [2.944756, 2.916368, 4.065007], [2.977924, 5.7651, 4.068622], [5.785929, 2.850215, 4.091104], [8.81276, -0.104617, 4.120044], [8.739921, 2.914664, 4.457747], [2.686533, 2.026705, 14.707777], [10.831416, 3.280612, 14.719022], [4.334828, 4.358041, 14.719099], [6.677087, 2.695722, 14.723295], [9.054921, 0.882398, 15.079146], [4.673282, 2.368744, 12.635485], [4.130394, 6.448215, 12.747041], [9.347053, -1.083878, 12.735849], [8.738672, 2.909783, 12.715983], [11.036795, 1.218471, 12.737865], [9.626063, -3.155555, 10.648941], [9.044672, 0.91218, 10.639852], [2.611808, 2.098866, 10.647269], [10.802076, 3.251772, 10.652099], [4.365098, 4.432544, 10.663504], [8.755261, 2.969467, 8.659684], [2.381348, 4.13949, 8.558651], [4.669543, 2.427219, 8.579263], [4.065194, 6.430485, 8.567106], [9.277736, -1.095294, 8.57246], [10.754878, 3.336608, 6.558439], [4.369299, 4.397525, 6.217118], [6.742259, 2.642079, 6.600586], [9.087046, 0.98539, 6.581297], [2.568288, 2.055613, 6.586634], [4.717963, -0.667603, 17.203682], [10.525911, 5.243963, 16.849123], [7.602984, -0.534713, 17.212296], [1.836497, -0.59966, 17.212766], [7.5567, 5.212899, 17.212207], [6.120038, 0.868415, 19.189795], [9.062159, -2.114217, 19.200734], [6.170367, 6.681649, 19.282502], [9.112508, 3.803678, 19.178908], [9.123176, 6.656045, 19.196758], [5.874563, 2.890104, 0.00964], [7.633153, 5.216892, 21.309573], [4.703433, -0.634294, 21.309697], [8.787536, 5.79313, 0.024525], [5.862126, -0.037909, -0.004317], [7.386039, 4.287933, 2.12245], [4.362828, -1.488361, 2.114951], [4.423479, 1.367184, 2.08604], [7.341766, -1.458192, 2.00375], [4.437229, 7.262485, 2.130774], [8.808148, 5.866814, 4.07713], [5.946764, -0.03286, 4.105516], [11.655769, 5.749579, 4.075114], [5.871876, 5.742058, 4.090963], [2.899206, -0.067298, 4.382654], [8.515036, 4.939036, 14.707851], [5.007336, 0.357521, 14.71887], [7.252403, -1.47637, 14.712474], [9.59561, -3.129288, 14.725432], [6.140623, 6.717885, 15.085666], [10.505294, 5.286102, 12.634221], [7.049896, 0.61422, 12.735567], [6.424881, 4.748629, 12.741645], [2.90979, -0.004258, 12.72164], [5.202056, -1.702411, 12.736702], [6.707434, 2.675926, 10.646197], [6.120194, 6.747077, 10.650335], [8.439396, 5.013284, 10.648262], [4.971997, 0.330052, 10.650741], [7.281091, -1.402246, 10.659442], [2.926328, 0.054276, 8.660896], [5.285952, -1.702055, 8.557168], [10.496731, 5.348346, 8.579675], [6.981395, 0.593708, 8.562889], [6.356644, 4.733795, 8.572971], [4.893514, 0.40672, 6.556185], [7.294544, -1.423816, 6.247483], [3.83606, 8.490948, 6.606352], [6.154517, 6.800476, 6.577255], [8.390718, 4.965276, 6.585869]]}}, {"cell": "Σ5(100) twist boundary with one Hf", "site": "in place of one Au, 0.1 Å from site 5, 12 neighbours at 2.86–2.93 Å and the next at 4.12", "energy_from_the_grain_eV": -0.042, "k_mesh": [4, 4, 2], "energy_eV": -1318918.2371720339, "stress_GPa": [[1.6219, -0.0149, -0.0521], [-0.0149, 1.5545, -0.0135], [-0.0521, -0.0135, -0.0547]], "total_site_moment_bohr_magnetons": 0.0, "start_made_by": "relaxation in the learned potential PET-OMat", "start_angstrom": {"symbols": ["Au", "Au", "Au", "Au", "Au", "Au", "Au", "Au", "Au", "Au", "Au", "Au", "Au", "Au", "Au", "Au", "Au", "Au", "Au", "Au", "Au", "Au", "Au", "Au", "Au", "Au", "Au", "Au", "Au", "Au", "Au", "Au", "Au", "Au", "Au", "Au", "Au", "Au", "Au", "Au", "Au", "Au", "Au", "Au", "Au", "Au", "Au", "Au", "Au", "Au", "Au", "Au", "Au", "Au", "Au", "Au", "Au", "Au", "Au", "Au", "Au", "Au", "Au", "Au", "Au", "Au", "Au", "Au", "Au", "Au", "Au", "Au", "Au", "Au", "Au", "Au", "Au", "Au", "Au", "Au", "Hf", "Au", "Au", "Au", "Au", "Au", "Au", "Au", "Au", "Au", "Au", "Au", "Au", "Au", "Au", "Au", "Au", "Au", "Au", "Au"], "cell": [[8.748961, -2.91632, 0.0], [2.91632, 8.748961, 0.0], [1.749792, -0.583264, 21.268301]], "positions": [[10.524312, 2.246252, 17.228715], [4.681617, 2.326525, 16.831265], [4.675549, 5.28166, 17.219886], [7.651943, 2.341773, 17.214003], [10.472079, -0.621439, 17.217502], [11.939924, 3.791762, 19.20094], [6.13245, 3.736686, 19.218385], [9.069237, 0.863162, 19.30777], [3.262746, 0.902772, 19.196958], [3.282942, 3.752744, 19.203184], [0.027848, -0.012236, 0.022908], [10.544756, -0.597896, 21.283223], [10.533403, 2.331021, 21.281854], [2.937497, 2.899967, 0.033301], [2.929943, 5.822636, 0.017654], [1.526135, 1.428524, 2.105021], [10.185469, 1.471128, 2.103308], [10.215817, 4.32522, 2.102297], [4.403699, 4.372092, 2.008322], [7.335891, 1.488797, 2.089197], [2.93115, 2.977559, 4.078859], [3.005115, 5.841026, 4.082228], [5.794166, 2.890006, 4.083025], [8.787321, -0.062723, 4.092759], [8.771863, 2.921543, 4.447569], [2.662203, 2.062376, 14.697476], [10.869358, 3.254098, 14.721665], [4.381185, 4.35466, 14.700743], [6.681571, 2.62545, 14.704068], [9.049442, 0.875802, 15.1006], [4.672554, 2.347623, 12.618261], [4.119888, 6.477131, 12.73793], [9.296637, -1.118309, 12.742047], [8.790173, 2.902349, 12.718619], [11.065439, 1.181162, 12.715475], [9.604491, -3.182879, 10.669249], [9.051763, 0.885381, 10.641763], [2.616082, 2.071666, 10.631447], [10.814833, 3.258034, 10.672759], [4.382875, 4.41362, 10.642327], [8.778666, 2.938483, 8.660919], [2.400072, 4.094533, 8.550325], [4.693478, 2.401109, 8.565594], [4.089818, 6.399219, 8.562016], [9.306874, -1.1286, 8.564362], [10.772058, 3.26658, 6.572621], [4.385457, 4.38246, 6.211626], [6.771234, 2.629435, 6.582201], [9.09855, 0.941916, 6.577251], [2.594033, 2.009458, 6.570283], [4.719997, -0.647606, 17.20917], [10.516559, 5.238905, 16.882888], [7.619467, -0.530834, 17.2371], [1.84145, -0.603496, 17.231353], [7.536165, 5.24139, 17.236048], [6.108784, 0.888553, 19.200882], [9.06085, -2.099759, 19.216371], [6.15369, 6.695399, 19.309071], [9.082597, 3.822038, 19.196339], [9.116896, 6.681848, 19.201745], [5.859711, 2.906972, 0.017762], [7.628654, 5.236003, 21.290637], [4.703678, -0.586622, 21.278762], [8.769249, 5.81601, 0.022521], [5.847357, -0.009955, 0.019353], [7.359886, 4.341095, 2.108884], [4.353909, -1.45165, 2.102531], [4.382856, 1.406219, 2.103413], [7.320355, -1.46233, 2.004482], [4.421522, 7.322959, 2.094161], [8.767121, 5.887382, 4.081903], [5.924538, -0.004669, 4.076635], [11.628553, 5.81967, 4.082302], [5.869972, 5.75897, 4.096548], [2.943238, -0.001104, 4.435756], [8.493588, 4.882308, 14.717449], [4.943144, 0.333347, 14.700455], [7.198378, -1.483253, 14.726484], [9.58953, -3.110662, 14.728204], [6.131383, 6.706353, 15.09875], [10.498778, 5.268589, 12.705914], [7.025939, 0.605284, 12.721179], [6.414259, 4.701702, 12.718369], [2.921663, 0.001745, 12.702318], [5.218126, -1.769127, 12.730108], [6.726158, 2.643151, 10.630792], [6.136991, 6.722668, 10.639821], [8.489228, 4.98312, 10.668284], [4.981997, 0.301461, 10.630854], [7.297078, -1.456796, 10.677177], [2.941389, 0.02367, 8.646336], [5.312448, -1.733352, 8.562926], [10.533389, 5.33134, 8.525584], [7.006559, 0.562222, 8.545985], [6.385278, 4.704469, 8.559148], [4.94557, 0.379636, 6.559031], [7.312942, -1.442638, 6.215736], [3.867884, 8.427991, 6.572724], [6.203966, 6.776231, 6.57339], [8.435981, 4.935628, 6.582963]]}, "relaxed_by_dft_angstrom": {"symbols": ["Au", "Au", "Au", "Au", "Au", "Au", "Au", "Au", "Au", "Au", "Au", "Au", "Au", "Au", "Au", "Au", "Au", "Au", "Au", "Au", "Au", "Au", "Au", "Au", "Au", "Au", "Au", "Au", "Au", "Au", "Au", "Au", "Au", "Au", "Au", "Au", "Au", "Au", "Au", "Au", "Au", "Au", "Au", "Au", "Au", "Au", "Au", "Au", "Au", "Au", "Au", "Au", "Au", "Au", "Au", "Au", "Au", "Au", "Au", "Au", "Au", "Au", "Au", "Au", "Au", "Au", "Au", "Au", "Au", "Au", "Au", "Au", "Au", "Au", "Au", "Au", "Au", "Au", "Au", "Au", "Hf", "Au", "Au", "Au", "Au", "Au", "Au", "Au", "Au", "Au", "Au", "Au", "Au", "Au", "Au", "Au", "Au", "Au", "Au", "Au"], "cell": [[8.748961, -2.91632, 0.0], [2.91632, 8.748961, 0.0], [1.749792, -0.583264, 21.268301]], "positions": [[10.522983, 2.250521, 17.227747], [4.683557, 2.326589, 16.830091], [4.676556, 5.284162, 17.21995], [7.651301, 2.338588, 17.217059], [10.469383, -0.617701, 17.215859], [11.93989, 3.792181, 19.19992], [6.133947, 3.734277, 19.219495], [9.067406, 0.862213, 19.308367], [3.25524, 0.909639, 19.200372], [3.281994, 3.758302, 19.205448], [0.025345, -0.012762, 0.023166], [10.540334, -0.594804, 21.287247], [10.530962, 2.331653, 21.279138], [2.937163, 2.901015, 0.028672], [2.933842, 5.823468, 0.021542], [1.523288, 1.429352, 2.105406], [10.187216, 1.469571, 2.09985], [10.214818, 4.321575, 2.098126], [4.405024, 4.36921, 2.007833], [7.339874, 1.491537, 2.096686], [2.932757, 2.975652, 4.075578], [3.002075, 5.837473, 4.080833], [5.795561, 2.890127, 4.0838], [8.794458, -0.066157, 4.097649], [8.772852, 2.917141, 4.450526], [2.668322, 2.055169, 14.699442], [10.873223, 3.246019, 14.720779], [4.378281, 4.352263, 14.702809], [6.680903, 2.634137, 14.708186], [9.046738, 0.875655, 15.103579], [4.674374, 2.348181, 12.61787], [4.127007, 6.462298, 12.735185], [9.309356, -1.106948, 12.746372], [8.780094, 2.8934, 12.719997], [11.068287, 1.183593, 12.711826], [9.607445, -3.182567, 10.67447], [9.054399, 0.887627, 10.635511], [2.614613, 2.072357, 10.63081], [10.814754, 3.259078, 10.673134], [4.386066, 4.413303, 10.640004], [8.776892, 2.947174, 8.661698], [2.40257, 4.094824, 8.545304], [4.693078, 2.400364, 8.561484], [4.087697, 6.398831, 8.559976], [9.304855, -1.129928, 8.560052], [10.767303, 3.275362, 6.569723], [4.384053, 4.383822, 6.206671], [6.772806, 2.625476, 6.581606], [9.099355, 0.942855, 6.582707], [2.59519, 2.006521, 6.567378], [4.714529, -0.646221, 17.210509], [10.512693, 5.242418, 16.861242], [7.614657, -0.53147, 17.239738], [1.838078, -0.599184, 17.232485], [7.535026, 5.238967, 17.233039], [6.10293, 0.884676, 19.20549], [9.056284, -2.098959, 19.215215], [6.152219, 6.695664, 19.309213], [9.082242, 3.824407, 19.196054], [9.110818, 6.682325, 19.205077], [5.859006, 2.902466, 0.020059], [7.627218, 5.235019, 21.290573], [4.694928, -0.585602, 21.282474], [8.771118, 5.816802, 0.019362], [5.844659, -0.010154, 0.022009], [7.359202, 4.342607, 2.10378], [4.355397, -1.452072, 2.098254], [4.38106, 1.403735, 2.103734], [7.321179, -1.461426, 2.004549], [4.422439, 7.323824, 2.101167], [8.767418, 5.885576, 4.075634], [5.929494, -0.004549, 4.075588], [11.624499, 5.815971, 4.082619], [5.871517, 5.758059, 4.09469], [2.946489, -0.003307, 4.434137], [8.494181, 4.87813, 14.716981], [4.954326, 0.334315, 14.703134], [7.202111, -1.480854, 14.72694], [9.599281, -3.114774, 14.725032], [6.130468, 6.710744, 15.101245], [10.505599, 5.266628, 12.715518], [7.024886, 0.601068, 12.717548], [6.420995, 4.702947, 12.71857], [2.921458, -0.000282, 12.702084], [5.215991, -1.758386, 12.73298], [6.726459, 2.642194, 10.631932], [6.139993, 6.720598, 10.636324], [8.490497, 4.988944, 10.674637], [4.979607, 0.298636, 10.631684], [7.30427, -1.457793, 10.680325], [2.938571, 0.024869, 8.64775], [5.313652, -1.733748, 8.560099], [10.532262, 5.329203, 8.533794], [7.006148, 0.564654, 8.551411], [6.382641, 4.703304, 8.556214], [4.948501, 0.377125, 6.560152], [7.313756, -1.443413, 6.216465], [3.867414, 8.429074, 6.571725], [6.198015, 6.776821, 6.574528], [8.428641, 4.940527, 6.577662]]}}, {"cell": "Σ5(100) twist boundary with one Hf", "site": "in place of one Au, 0.1 Å from site 2, 12 neighbours at 2.96–3.03 Å and the next at 4.11", "energy_from_the_grain_eV": -0.037, "k_mesh": [4, 4, 2], "energy_eV": -1318918.2344458662, "stress_GPa": [[1.6581, -0.0127, -0.0694], [-0.0127, 1.6184, 0.0034], [-0.0694, 0.0034, 0.0517]], "total_site_moment_bohr_magnetons": 0.0, "start_made_by": "relaxation in the learned potential PET-OMat", "start_angstrom": {"symbols": ["Au", "Au", "Au", "Au", "Au", "Au", "Au", "Au", "Au", "Au", "Au", "Au", "Au", "Au", "Au", "Au", "Au", "Au", "Au", "Au", "Au", "Au", "Au", "Au", "Hf", "Au", "Au", "Au", "Au", "Au", "Au", "Au", "Au", "Au", "Au", "Au", "Au", "Au", "Au", "Au", "Au", "Au", "Au", "Au", "Au", "Au", "Au", "Au", "Au", "Au", "Au", "Au", "Au", "Au", "Au", "Au", "Au", "Au", "Au", "Au", "Au", "Au", "Au", "Au", "Au", "Au", "Au", "Au", "Au", "Au", "Au", "Au", "Au", "Au", "Au", "Au", "Au", "Au", "Au", "Au", "Au", "Au", "Au", "Au", "Au", "Au", "Au", "Au", "Au", "Au", "Au", "Au", "Au", "Au", "Au", "Au", "Au", "Au", "Au", "Au"], "cell": [[8.748961, -2.91632, 0.0], [2.91632, 8.748961, 0.0], [1.749792, -0.583264, 21.268301]], "positions": [[10.534877, 2.265368, 17.212648], [4.682916, 2.333125, 16.855329], [4.680469, 5.308724, 17.216543], [7.665254, 2.340334, 17.210324], [10.454448, -0.593424, 17.21872], [11.943214, 3.817962, 19.193895], [6.134408, 3.749741, 19.210214], [9.05612, 0.873215, 19.291948], [3.25489, 0.916531, 19.188352], [3.280332, 3.76893, 19.197637], [0.02995, 0.000522, 0.016529], [10.533813, -0.582908, 21.280304], [10.534037, 2.343913, 21.243276], [2.933003, 2.909492, 0.021177], [2.934011, 5.832119, 0.011602], [1.512523, 1.434246, 2.099619], [10.171126, 1.477852, 2.108332], [10.222912, 4.320019, 2.109973], [4.401983, 4.384424, 2.011624], [7.33112, 1.525787, 2.098771], [2.921114, 2.940188, 4.088666], [2.973868, 5.798213, 4.086897], [5.835335, 2.97093, 4.080709], [8.734743, -0.018486, 4.086724], [8.777875, 2.924938, 4.359075], [2.677328, 1.992658, 14.725439], [10.832698, 3.249438, 14.71657], [4.331706, 4.330401, 14.727946], [6.678018, 2.671451, 14.718067], [9.051117, 0.87359, 15.080471], [4.677849, 2.341706, 12.648448], [4.137379, 6.405796, 12.745259], [9.346705, -1.113224, 12.75119], [8.745945, 2.879148, 12.70902], [11.04321, 1.183856, 12.736304], [9.636944, -3.205065, 10.669483], [9.059903, 0.874815, 10.635281], [2.621004, 2.055317, 10.672347], [10.815034, 3.211412, 10.639975], [4.385105, 4.388571, 10.658766], [8.768693, 2.925736, 8.647533], [2.409277, 4.091897, 8.557986], [4.702652, 2.371406, 8.590687], [4.079767, 6.390543, 8.577853], [9.315779, -1.140262, 8.579685], [10.737999, 3.320246, 6.537014], [4.396811, 4.382062, 6.217131], [6.794191, 2.533295, 6.540828], [9.159801, 0.957422, 6.540521], [2.636148, 2.0143, 6.606855], [4.699134, -0.656694, 17.209246], [10.512797, 5.242241, 16.851976], [7.599997, -0.529531, 17.211012], [1.828165, -0.570673, 17.211024], [7.536478, 5.231918, 17.209156], [6.105405, 0.895496, 19.186253], [9.050357, -2.079799, 19.214416], [6.147916, 6.708668, 19.289913], [9.085027, 3.839234, 19.189172], [9.111597, 6.688239, 19.191554], [5.858324, 2.929301, 0.012557], [7.630281, 5.255825, 21.281356], [4.701599, -0.573995, 21.268811], [8.77488, 5.836129, 0.021248], [5.840702, 0.015027, 0.016256], [7.381388, 4.367726, 2.108417], [4.373168, -1.420419, 2.103153], [4.37369, 1.439074, 2.103077], [7.318014, -1.445597, 2.013542], [4.429986, 7.32077, 2.087893], [8.82209, 5.871618, 4.083476], [5.879045, 0.036521, 4.093641], [11.681184, 5.815997, 4.086444], [5.885279, 5.825997, 4.091378], [2.940308, 0.008235, 4.470533], [8.507568, 4.908913, 14.713805], [5.011845, 0.341467, 14.724843], [7.244714, -1.503525, 14.723539], [9.582019, -3.165416, 14.721524], [6.132183, 6.707998, 15.081904], [10.501844, 5.25017, 12.637069], [7.057565, 0.580518, 12.737215], [6.434337, 4.713487, 12.735926], [2.915057, -0.042566, 12.738518], [5.214331, -1.735576, 12.741128], [6.723139, 2.627243, 10.63948], [6.144114, 6.703842, 10.657928], [8.454005, 4.968676, 10.637843], [4.988093, 0.295151, 10.668841], [7.304446, -1.443337, 10.659124], [2.937287, 0.011517, 8.689618], [5.304072, -1.762408, 8.57638], [10.512802, 5.311147, 8.568132], [7.01966, 0.53347, 8.554953], [6.375644, 4.669481, 8.556778], [4.936317, 0.309321, 6.606], [7.312321, -1.450267, 6.216419], [3.845706, 8.462254, 6.612098], [6.147264, 6.755992, 6.610063], [8.371768, 4.894639, 6.534158]]}, "relaxed_by_dft_angstrom": {"symbols": ["Au", "Au", "Au", "Au", "Au", "Au", "Au", "Au", "Au", "Au", "Au", "Au", "Au", "Au", "Au", "Au", "Au", "Au", "Au", "Au", "Au", "Au", "Au", "Au", "Hf", "Au", "Au", "Au", "Au", "Au", "Au", "Au", "Au", "Au", "Au", "Au", "Au", "Au", "Au", "Au", "Au", "Au", "Au", "Au", "Au", "Au", "Au", "Au", "Au", "Au", "Au", "Au", "Au", "Au", "Au", "Au", "Au", "Au", "Au", "Au", "Au", "Au", "Au", "Au", "Au", "Au", "Au", "Au", "Au", "Au", "Au", "Au", "Au", "Au", "Au", "Au", "Au", "Au", "Au", "Au", "Au", "Au", "Au", "Au", "Au", "Au", "Au", "Au", "Au", "Au", "Au", "Au", "Au", "Au", "Au", "Au", "Au", "Au", "Au", "Au"], "cell": [[8.748961, -2.91632, 0.0], [2.91632, 8.748961, 0.0], [1.749792, -0.583264, 21.268301]], "positions": [[10.533841, 2.27344, 17.221198], [4.693987, 2.329666, 16.84956], [4.678601, 5.313594, 17.217355], [7.669848, 2.347578, 17.207786], [10.455635, -0.588416, 17.214106], [11.942941, 3.820635, 19.194586], [6.1326, 3.7493, 19.206829], [9.054881, 0.87176, 19.290638], [3.260148, 0.922642, 19.180219], [3.28205, 3.768416, 19.194366], [0.026024, 0.00147, 0.013316], [10.537471, -0.585338, 21.274739], [10.533234, 2.3425, 21.241566], [2.934082, 2.910596, 0.019458], [2.931932, 5.836757, 0.011637], [1.51666, 1.43707, 2.093355], [10.175973, 1.484937, 2.109275], [10.213304, 4.322919, 2.117782], [4.400421, 4.385007, 2.008166], [7.339565, 1.523185, 2.102975], [2.93029, 2.951756, 4.08385], [2.977173, 5.819828, 4.093807], [5.827942, 2.950803, 4.084179], [8.752004, -0.020394, 4.089375], [8.774351, 2.923634, 4.376806], [2.679094, 1.990072, 14.721772], [10.840718, 3.248726, 14.719605], [4.334173, 4.326176, 14.731256], [6.680072, 2.664176, 14.714723], [9.056384, 0.871267, 15.083406], [4.672271, 2.341108, 12.646794], [4.141781, 6.403058, 12.745837], [9.347031, -1.113728, 12.747649], [8.749421, 2.875473, 12.716205], [11.044234, 1.183255, 12.738969], [9.637221, -3.209064, 10.665351], [9.058242, 0.873579, 10.638868], [2.615136, 2.052041, 10.664094], [10.816892, 3.209564, 10.645132], [4.385208, 4.388181, 10.661682], [8.763984, 2.926777, 8.663237], [2.407982, 4.083177, 8.564025], [4.695562, 2.374898, 8.588112], [4.087455, 6.387267, 8.575435], [9.309318, -1.147452, 8.573922], [10.742551, 3.280663, 6.559394], [4.398158, 4.38268, 6.216806], [6.792398, 2.57296, 6.557915], [9.123673, 0.949889, 6.561564], [2.619652, 2.01389, 6.595583], [4.699072, -0.652848, 17.21045], [10.518369, 5.247881, 16.847883], [7.600601, -0.527311, 17.20825], [1.827895, -0.563145, 17.205449], [7.533064, 5.236587, 17.208867], [6.111974, 0.891033, 19.186629], [9.048953, -2.079139, 19.207836], [6.142704, 6.714296, 19.286572], [9.080804, 3.840262, 19.193234], [9.107993, 6.686704, 19.187208], [5.855048, 2.921078, 0.013642], [7.625242, 5.253971, 21.27799], [4.69969, -0.57474, 21.262768], [8.769978, 5.835375, 0.019785], [5.84394, 0.010161, 0.017661], [7.374396, 4.36215, 2.110138], [4.366573, -1.424523, 2.098333], [4.374611, 1.432787, 2.10117], [7.319126, -1.44934, 2.009025], [4.425368, 7.326396, 2.084814], [8.800513, 5.872221, 4.088879], [5.886235, 0.01722, 4.087025], [11.673236, 5.832591, 4.083858], [5.869217, 5.818685, 4.086947], [2.941321, 0.009707, 4.46536], [8.513446, 4.905407, 14.719203], [5.011543, 0.336392, 14.719439], [7.248606, -1.503449, 14.722527], [9.586002, -3.166207, 14.712235], [6.133944, 6.703036, 15.082372], [10.501554, 5.249162, 12.637564], [7.057065, 0.577664, 12.735312], [6.436643, 4.713077, 12.743043], [2.915836, -0.043042, 12.728509], [5.214886, -1.735602, 12.740341], [6.718285, 2.628986, 10.649834], [6.14418, 6.705001, 10.653444], [8.451969, 4.970151, 10.646683], [4.98135, 0.299104, 10.663121], [7.303615, -1.44456, 10.660123], [2.933764, 0.011062, 8.674964], [5.305071, -1.753066, 8.578297], [10.519874, 5.310233, 8.5741], [7.009916, 0.536646, 8.56249], [6.375258, 4.677619, 8.561464], [4.939144, 0.33289, 6.595129], [7.313321, -1.450069, 6.214761], [3.848216, 8.439366, 6.600767], [6.172552, 6.758021, 6.598594], [8.414784, 4.90391, 6.559979]]}}], "run_times": ["r²SCAN equation of state in the DFT code (1 atoms): 14 s on 16 vCPUs (Intel Xeon).", "vibrations with the learned potential PET-OMat (108 atoms): 68 s on 16 vCPUs (Intel Xeon).", "search for sites, and vibrations, with the learned potential PET-OMat, 4 runs (96 to 108 atoms): 107 to 216 s each on 16 vCPUs (AMD EPYC).", "r²SCAN relaxation, 7 runs (96 to 108 atoms): 155 to 649 s each on 16 vCPUs (AMD EPYC, Intel Xeon).", "search for the boundary's structure with the learned potential PET-OMat, 3 runs (96 to 100 atoms): 54 to 71 s each on 16 vCPUs (AMD EPYC, Intel Xeon).", "r²SCAN relaxation, 7 runs (96 to 100 atoms): 173 to 853 s each on 60 vCPUs (AMD EPYC, Intel Xeon)."]}